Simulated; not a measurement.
{"material": "Ni in hcp Co at 700 K", "family": "solutes at the grain boundaries of liners, plugs and other chip metals", "design": {"metal": "hcp Co", "solute": "Ni", "kelvin": 700}, "subject": "A solute's segregation to high-angle grain boundaries of a metal", "method": "The DFT code: r²SCAN with PAW at 420 eV and Gaussian smearing of 0.2 eV, extrapolated to none, with spin where the host is Co, and a starting spin on solutes that may keep one. One solute lies in a crystal of 96 to 128 atoms, or at one of three high-angle boundaries in a periodic bicrystal of 80 to 112. The learned potential PET-OMat (or PET-MAD, for Ti, and for O and F in Co, Mo and W) picks up to four sites at each, and DFT relaxes them. The boundaries' widths, the harmonic vibrations and the thermal expansion come from such a potential. White and Coghlan's isotherm combines the sites. Each energy is corrected, from DFT's stress, for the strain that the cell would release if the grain could swell or the boundary widen. The boundary's stiffness is the potential's.", "check_against_measurements": {"summary": "No usable free energy of one solute was found measured in any of these metals, so the checks are on others. On fourteen pairs in Cu, Ni, Al, Pt and Nb, the change between two solutes was 0.28 eV off, against 0.46 for predicting no change, and on ten in Fe it was 0.55 against 0.35, mostly since P and S were 1.1 and 0.7 eV too strong, with nearly every large change in the right direction. The measured values were about 0.6 of ours, so the error grows with the strength. Four pairs in hcp metals were checked, which is too few for a verdict. Ca and Y in Mg (−0.37 and −0.25 eV) were near the −0.32 and −0.27 that we derived from single boundaries' profiles (Mouhib 2024, whose own value from the peak is about −0.16, and Robson 2016). Co and Cr in Zr were too strong by 1.2 and 0.5 eV, against tracer diffusion's −0.07 and 0 (Corvalán Moya 2007), and the cause is unchecked. In an as-grown Ru film, which needn't be at equilibrium, one impurity that segregates in our calculation wasn't enriched at the boundaries (Wang and co-workers). Nothing checks the deepest site or the added volume, and the clean boundaries' energies, which the reports print, failed a check against hot metals, by threefold in W and Mo.", "properties": {"free energy of segregation to the boundaries": {"bar": "unchecked", "least_change_taken_as_resolved": "0.7 eV"}}, "failed": {"a clean boundary's energy": "an error in a change of 0.60 in the logarithm, against a bar of 0.30 and 0.50 for predicting no change"}}, "limits": "Three ordered boundaries stand for a polycrystal's. The sites fill independently, so solutes neither attract nor repel one another, beyond their own images 5 to 10 Å away. Whether the solute would dissolve or precipitate isn't tested. A site is set aside if the boundary rebuilds around it and stays so without the solute. In the small cell one grain can slide about 1 Å towards a solute. Such sites are kept, and their number is rough. A solute with no preference comes out near −0.05 eV, since the sites that are counted can make several monolayers. The boundaries in Ti, hcp Co and Au include twins or other boundaries of low energy, since some that are more general rebuild in the potential. r²SCAN in the DFT code gives hcp Co a fault of −75 mJ/m², against a measured 27 (Korner 1983), and magnetises Pd, which is held nonmagnetic here. The causes are unchecked. A solute with spin starts from one state in each cell, and no lower one is sought. In test cells of non-magnetic metals, of which only Cu's had a grain boundary, other starts lowered none by more than 0.13 eV, except Co in Au (0.7 eV). At the twist boundaries of Ti and hcp Co, the k-mesh lacks some of the cell's symmetry along its long axis, which the DFT code may warn of. The effect wasn't measured.", "values": [{"property": "volume that one dissolved atom adds", "value": -0.003, "unit": "Å³"}, {"property": "free energy of segregation to the boundaries", "value": -0.042, "unit": "eV"}, {"property": "segregation energy at the deepest site that was calculated", "value": 0.0, "unit": "eV"}], "free_energy_of_segregation_eV_by_kelvin": {"400": -0.014, "500": -0.022, "600": -0.032, "700": -0.042, "800": -0.053, "900": -0.064}, "report": "Co is hcp here, with a = 2.471 Å, c = 4.017 Å and a bulk modulus of 233 GPa, and is ferromagnetic, with 1.88 µB an atom.\nIn the grain, Ni (in place of one Co, 12 neighbours at 2.46–2.47 Å and the next at 3.50, +0.8 µB) changes the volume by -0.00 Å³, or -0% of one Co atom's. The learned potential PET-OMat relaxed that cell, and r²SCAN relaxed it further.\nThe energy to move one Ni from the grain to each site, without vibrations, so that a negative one attracts it. The learned potential PET-OMat picked and first relaxed these sites, and r²SCAN in the DFT code relaxed them further wherever its forces asked for that. A site's number names a place in that clean boundary, and is the same for every solute in this metal. Its count can take in other sites that are nearly alike.\n  (11-22) twin, clean 0.46 J/m² at 0 K:\n    +0.00 eV, counted as 49.5 sites/nm² (in place of one Co, 0.0 Å from site 4, with like sites only 2.47 Å apart, 12 neighbours at 2.43–2.50 Å and the next at 3.48, +0.8 µB)\n    +0.04 eV, counted as 19.8 sites/nm² (in place of one Co, 0.0 Å from site 1, with like sites only 2.31 Å apart, 11 neighbours at 2.32–2.53 Å and the next at 3.39, +0.8 µB)\n    +0.06 eV, counted as 9.9 sites/nm² (in place of one Co, 0.0 Å from site 3, with like sites only 2.48 Å apart, 12 neighbours at 2.47–2.54 Å and the next at 3.47, +0.8 µB)\n    Sites set aside, since the metal stayed rebuilt in the potential once the solute was gone: 1.\n  (10-13) twin, clean 0.31 J/m² at 0 K:\n    +0.03 eV, counted as 26.7 sites/nm² (in place of one Co, 0.0 Å from site 5, with like sites only 2.47 Å apart, 12 neighbours at 2.42–2.47 Å and the next at 3.46, +0.7 µB)\n    +0.06 eV, counted as 21.4 sites/nm² (in place of one Co, 0.0 Å from site 4, with like sites only 2.47 Å apart, 12 neighbours at 2.47–2.53 Å and the next at 3.51, +0.8 µB)\n    +0.09 eV, counted as 10.7 sites/nm² (in place of one Co, 0.0 Å from site 1, with like sites only 2.33 Å apart, 11 neighbours at 2.34–2.50 Å and the next at 3.40, +0.8 µB)\n  Σ7(0001) twist, clean 0.39 J/m² at 0 K:\n    +0.12 eV, counted as 64.8 sites/nm² (in place of one Co, 0.0 Å from site 3, 12 neighbours at 2.41–2.50 Å and the next at 3.48, +0.8 µB)\n    +0.13 eV, counted as 16.2 sites/nm² (in place of one Co, 0.0 Å from site 2, with like sites only 2.35 Å apart, 12 neighbours at 2.36–2.71 Å and the next at 3.22, +0.8 µB)\n    +0.16 eV, counted as 16.2 sites/nm² (in place of one Co, 0.0 Å from site 1, with like sites only 2.26 Å apart, 10 neighbours at 2.26–2.56 Å and the next at 2.79, +0.8 µB)\n    Sites set aside, since the metal stayed rebuilt in the potential once the solute was gone: 1.\nTo the three boundaries together, at 700 K and a quarter of a monolayer, the free energy of segregation is -0.04 eV. It would be -0.05 without the vibrations and thermal expansion, which are the learned potential's, on the structures that it relaxed.", "cells": [{"cell": "clean grain", "dft_version": "0.2.0", "k_mesh": [7, 7, 5], "energy_eV": -492626.2541884353, "stress_GPa": [[-0.0817, 0.0, -0.0], [0.0, -0.0817, -0.0], [-0.0, -0.0, -0.3744]], "total_site_moment_bohr_magnetons": 180.86, "start_made_by": "the ideal lattice", "start_angstrom": {"symbols": ["Co", "Co", "Co", "Co", "Co", "Co", "Co", "Co", "Co", "Co", "Co", "Co", "Co", "Co", "Co", "Co", "Co", "Co", "Co", "Co", "Co", "Co", "Co", "Co", "Co", "Co", "Co", "Co", "Co", "Co", "Co", "Co", "Co", "Co", "Co", "Co", "Co", "Co", "Co", "Co", "Co", "Co", "Co", "Co", "Co", "Co", "Co", "Co", "Co", "Co", "Co", "Co", "Co", "Co", "Co", "Co", "Co", "Co", "Co", "Co", "Co", "Co", "Co", "Co", "Co", "Co", "Co", "Co", "Co", "Co", "Co", "Co", "Co", "Co", "Co", "Co", "Co", "Co", "Co", "Co", "Co", "Co", "Co", "Co", "Co", "Co", "Co", "Co", "Co", "Co", "Co", "Co", "Co", "Co", "Co", "Co"], "cell": [[9.8848, 0.0, 0.0], [-4.9424, 8.560488, 0.0], [0.0, 0.0, 12.0507]], "positions": [[0.0, 0.0, 0.0], [0.0, 1.426748, 2.00845], [0.0, 0.0, 4.0169], [0.0, 1.426748, 6.02535], [0.0, 0.0, 8.0338], [0.0, 1.426748, 10.04225], [-1.2356, 2.140122, 0.0], [-1.2356, 3.56687, 2.00845], [-1.2356, 2.140122, 4.0169], [-1.2356, 3.56687, 6.02535], [-1.2356, 2.140122, 8.0338], [-1.2356, 3.56687, 10.04225], [-2.4712, 4.280244, 0.0], [-2.4712, 5.706992, 2.00845], [-2.4712, 4.280244, 4.0169], [-2.4712, 5.706992, 6.02535], [-2.4712, 4.280244, 8.0338], [-2.4712, 5.706992, 10.04225], [-3.7068, 6.420366, 0.0], [-3.7068, 7.847114, 2.00845], [-3.7068, 6.420366, 4.0169], [-3.7068, 7.847114, 6.02535], [-3.7068, 6.420366, 8.0338], [-3.7068, 7.847114, 10.04225], [2.4712, 0.0, 0.0], [2.4712, 1.426748, 2.00845], [2.4712, 0.0, 4.0169], [2.4712, 1.426748, 6.02535], [2.4712, 0.0, 8.0338], [2.4712, 1.426748, 10.04225], [1.2356, 2.140122, 0.0], [1.2356, 3.56687, 2.00845], [1.2356, 2.140122, 4.0169], [1.2356, 3.56687, 6.02535], [1.2356, 2.140122, 8.0338], [1.2356, 3.56687, 10.04225], [0.0, 4.280244, 0.0], [0.0, 5.706992, 2.00845], [0.0, 4.280244, 4.0169], [0.0, 5.706992, 6.02535], [0.0, 4.280244, 8.0338], [0.0, 5.706992, 10.04225], [-1.2356, 6.420366, 0.0], [-1.2356, 7.847114, 2.00845], [-1.2356, 6.420366, 4.0169], [-1.2356, 7.847114, 6.02535], [-1.2356, 6.420366, 8.0338], [-1.2356, 7.847114, 10.04225], [4.9424, 0.0, 0.0], [4.9424, 1.426748, 2.00845], [4.9424, 0.0, 4.0169], [4.9424, 1.426748, 6.02535], [4.9424, 0.0, 8.0338], [4.9424, 1.426748, 10.04225], [3.7068, 2.140122, 0.0], [3.7068, 3.56687, 2.00845], [3.7068, 2.140122, 4.0169], [3.7068, 3.56687, 6.02535], [3.7068, 2.140122, 8.0338], [3.7068, 3.56687, 10.04225], [2.4712, 4.280244, 0.0], [2.4712, 5.706992, 2.00845], [2.4712, 4.280244, 4.0169], [2.4712, 5.706992, 6.02535], [2.4712, 4.280244, 8.0338], [2.4712, 5.706992, 10.04225], [1.2356, 6.420366, 0.0], [1.2356, 7.847114, 2.00845], [1.2356, 6.420366, 4.0169], [1.2356, 7.847114, 6.02535], [1.2356, 6.420366, 8.0338], [1.2356, 7.847114, 10.04225], [7.4136, 0.0, 0.0], [7.4136, 1.426748, 2.00845], [7.4136, 0.0, 4.0169], [7.4136, 1.426748, 6.02535], [7.4136, 0.0, 8.0338], [7.4136, 1.426748, 10.04225], [6.178, 2.140122, 0.0], [6.178, 3.56687, 2.00845], [6.178, 2.140122, 4.0169], [6.178, 3.56687, 6.02535], [6.178, 2.140122, 8.0338], [6.178, 3.56687, 10.04225], [4.9424, 4.280244, 0.0], [4.9424, 5.706992, 2.00845], [4.9424, 4.280244, 4.0169], [4.9424, 5.706992, 6.02535], [4.9424, 4.280244, 8.0338], [4.9424, 5.706992, 10.04225], [3.7068, 6.420366, 0.0], [3.7068, 7.847114, 2.00845], [3.7068, 6.420366, 4.0169], [3.7068, 7.847114, 6.02535], [3.7068, 6.420366, 8.0338], [3.7068, 7.847114, 10.04225]]}, "relaxed_by_dft_angstrom": {"symbols": ["Co", "Co", "Co", "Co", "Co", "Co", "Co", "Co", "Co", "Co", "Co", "Co", "Co", "Co", "Co", "Co", "Co", "Co", "Co", "Co", "Co", "Co", "Co", "Co", "Co", "Co", "Co", "Co", "Co", "Co", "Co", "Co", "Co", "Co", "Co", "Co", "Co", "Co", "Co", "Co", "Co", "Co", "Co", "Co", "Co", "Co", "Co", "Co", "Co", "Co", "Co", "Co", "Co", "Co", "Co", "Co", "Co", "Co", "Co", "Co", "Co", "Co", "Co", "Co", "Co", "Co", "Co", "Co", "Co", "Co", "Co", "Co", "Co", "Co", "Co", "Co", "Co", "Co", "Co", "Co", "Co", "Co", "Co", "Co", "Co", "Co", "Co", "Co", "Co", "Co", "Co", "Co", "Co", "Co", "Co", "Co"], "cell": [[9.8848, 0.0, 0.0], [-4.9424, 8.560488, 0.0], [0.0, 0.0, 12.0507]], "positions": [[-0.0, 0.0, -0.0], [-0.0, 1.426748, 2.00845], [-0.0, 0.0, 4.0169], [-0.0, 1.426748, 6.02535], [-0.0, 0.0, 8.0338], [-0.0, 1.426748, 10.04225], [-1.2356, 2.140122, -0.0], [-1.2356, 3.56687, 2.00845], [-1.2356, 2.140122, 4.0169], [-1.2356, 3.56687, 6.02535], [-1.2356, 2.140122, 8.0338], [-1.2356, 3.56687, 10.04225], [-2.4712, 4.280244, -0.0], [-2.4712, 5.706992, 2.00845], [-2.4712, 4.280244, 4.0169], [-2.4712, 5.706992, 6.02535], [-2.4712, 4.280244, 8.0338], [-2.4712, 5.706992, 10.04225], [-3.7068, 6.420366, -0.0], [-3.7068, 7.847114, 2.00845], [-3.7068, 6.420366, 4.0169], [-3.7068, 7.847114, 6.02535], [-3.7068, 6.420366, 8.0338], [-3.7068, 7.847114, 10.04225], [2.4712, 0.0, -0.0], [2.4712, 1.426748, 2.00845], [2.4712, 0.0, 4.0169], [2.4712, 1.426748, 6.02535], [2.4712, 0.0, 8.0338], [2.4712, 1.426748, 10.04225], [1.2356, 2.140122, -0.0], [1.2356, 3.56687, 2.00845], [1.2356, 2.140122, 4.0169], [1.2356, 3.56687, 6.02535], [1.2356, 2.140122, 8.0338], [1.2356, 3.56687, 10.04225], [-0.0, 4.280244, -0.0], [-0.0, 5.706992, 2.00845], [-0.0, 4.280244, 4.0169], [-0.0, 5.706992, 6.02535], [-0.0, 4.280244, 8.0338], [-0.0, 5.706992, 10.04225], [-1.2356, 6.420366, -0.0], [-1.2356, 7.847114, 2.00845], [-1.2356, 6.420366, 4.0169], [-1.2356, 7.847114, 6.02535], [-1.2356, 6.420366, 8.0338], [-1.2356, 7.847114, 10.04225], [4.9424, 0.0, -0.0], [4.9424, 1.426748, 2.00845], [4.9424, 0.0, 4.0169], [4.9424, 1.426748, 6.02535], [4.9424, 0.0, 8.0338], [4.9424, 1.426748, 10.04225], [3.7068, 2.140122, -0.0], [3.7068, 3.56687, 2.00845], [3.7068, 2.140122, 4.0169], [3.7068, 3.56687, 6.02535], [3.7068, 2.140122, 8.0338], [3.7068, 3.56687, 10.04225], [2.4712, 4.280244, -0.0], [2.4712, 5.706992, 2.00845], [2.4712, 4.280244, 4.0169], [2.4712, 5.706992, 6.02535], [2.4712, 4.280244, 8.0338], [2.4712, 5.706992, 10.04225], [1.2356, 6.420366, -0.0], [1.2356, 7.847114, 2.00845], [1.2356, 6.420366, 4.0169], [1.2356, 7.847114, 6.02535], [1.2356, 6.420366, 8.0338], [1.2356, 7.847114, 10.04225], [7.4136, 0.0, -0.0], [7.4136, 1.426748, 2.00845], [7.4136, 0.0, 4.0169], [7.4136, 1.426748, 6.02535], [7.4136, 0.0, 8.0338], [7.4136, 1.426748, 10.04225], [6.178, 2.140122, -0.0], [6.178, 3.56687, 2.00845], [6.178, 2.140122, 4.0169], [6.178, 3.56687, 6.02535], [6.178, 2.140122, 8.0338], [6.178, 3.56687, 10.04225], [4.9424, 4.280244, -0.0], [4.9424, 5.706992, 2.00845], [4.9424, 4.280244, 4.0169], [4.9424, 5.706992, 6.02535], [4.9424, 4.280244, 8.0338], [4.9424, 5.706992, 10.04225], [3.7068, 6.420366, -0.0], [3.7068, 7.847114, 2.00845], [3.7068, 6.420366, 4.0169], [3.7068, 7.847114, 6.02535], [3.7068, 6.420366, 8.0338], [3.7068, 7.847114, 10.04225]]}}, {"cell": "grain with one Ni", "site": "in place of one Co, 12 neighbours at 2.46–2.47 Å and the next at 3.50, +0.8 µB", "energy_from_the_grain_eV": 0.0, "dft_version": "0.2.0", "k_mesh": [7, 7, 5], "energy_eV": -493340.1387151931, "stress_GPa": [[-0.1189, -0.0, -0.0], [-0.0, -0.1189, -0.0], [-0.0, -0.0, -0.2982]], "total_site_moment_bohr_magnetons": 179.99, "start_made_by": "relaxation in the learned potential PET-OMat", "start_angstrom": {"symbols": ["Ni", "Co", "Co", "Co", "Co", "Co", "Co", "Co", "Co", "Co", "Co", "Co", "Co", "Co", "Co", "Co", "Co", "Co", "Co", "Co", "Co", "Co", "Co", "Co", "Co", "Co", "Co", "Co", "Co", "Co", "Co", "Co", "Co", "Co", "Co", "Co", "Co", "Co", "Co", "Co", "Co", "Co", "Co", "Co", "Co", "Co", "Co", "Co", "Co", "Co", "Co", "Co", "Co", "Co", "Co", "Co", "Co", "Co", "Co", "Co", "Co", "Co", "Co", "Co", "Co", "Co", "Co", "Co", "Co", "Co", "Co", "Co", "Co", "Co", "Co", "Co", "Co", "Co", "Co", "Co", "Co", "Co", "Co", "Co", "Co", "Co", "Co", "Co", "Co", "Co", "Co", "Co", "Co", "Co", "Co", "Co"], "cell": [[9.8848, 0.0, 0.0], [-4.9424, 8.560488, 0.0], [0.0, 0.0, 12.0507]], "positions": [[0.000944, 0.003896, 0.004883], [0.000944, 1.430945, 2.018543], [0.000944, 0.003896, 4.029522], [0.000944, 1.432139, 6.030233], [0.000944, 0.003896, 8.030944], [0.000944, 1.430945, 10.041923], [-1.231712, 2.146392, 0.004883], [-1.234917, 3.570892, 2.012979], [-1.234398, 2.14419, 4.01996], [-1.234752, 3.570696, 6.030233], [-1.234398, 2.14419, 8.040506], [-1.234917, 3.570892, 10.047487], [-2.470682, 4.283895, 0.004883], [-2.470278, 5.7106, 2.012979], [-2.470198, 4.284174, 4.022118], [-2.470365, 5.71084, 6.030233], [-2.470198, 4.284174, 8.038348], [-2.470278, 5.7106, 10.047487], [-3.702329, 6.425625, 0.004883], [-3.705595, 7.85086, 2.018543], [-3.705578, 6.4244, 4.01996], [-3.704561, 7.850263, 6.030233], [-3.705578, 6.4244, 8.040506], [-3.705595, 7.85086, 10.041923], [2.472727, 0.00016, 0.004883], [2.473503, 1.431429, 2.012944], [2.472164, 0.003587, 4.01996], [2.471933, 1.430522, 6.030233], [2.472164, 0.003587, 8.040506], [2.473503, 1.431429, 10.047522], [1.2336, 2.146392, 0.004883], [1.236805, 3.570892, 2.012979], [1.236286, 2.14419, 4.01996], [1.23664, 3.570696, 6.030233], [1.236286, 2.14419, 8.040506], [1.236805, 3.570892, 10.047487], [0.000944, 4.285491, 0.004883], [0.000944, 5.710888, 2.013863], [0.000944, 4.284288, 4.021484], [0.000944, 5.710888, 6.030233], [0.000944, 4.284288, 8.038983], [0.000944, 5.710888, 10.046603], [-1.233487, 6.423587, 0.004883], [-1.234417, 7.851174, 2.012979], [-1.234528, 6.424189, 4.021484], [-1.234669, 7.851129, 6.030233], [-1.234528, 6.424189, 8.038983], [-1.234417, 7.851174, 10.047487], [4.943344, 0.004388, 0.004883], [4.943344, 1.430684, 2.013446], [4.943344, 0.00383, 4.022118], [4.943344, 1.430547, 6.030233], [4.943344, 0.00383, 8.038348], [4.943344, 1.430684, 10.04702], [3.707677, 2.14398, 0.004883], [3.707778, 3.570747, 2.013446], [3.707485, 2.143869, 4.021914], [3.707659, 3.570815, 6.030233], [3.707485, 2.143869, 8.038552], [3.707778, 3.570747, 10.04702], [2.47257, 4.283895, 0.004883], [2.472166, 5.7106, 2.012979], [2.472086, 4.284174, 4.022118], [2.472253, 5.71084, 6.030233], [2.472086, 4.284174, 8.038348], [2.472166, 5.7106, 10.047487], [1.235375, 6.423587, 0.004883], [1.236305, 7.851174, 2.012979], [1.236416, 6.424189, 4.021484], [1.236557, 7.851129, 6.030233], [1.236416, 6.424189, 8.038983], [1.236305, 7.851174, 10.047487], [7.413961, 0.00016, 0.004883], [7.413186, 1.431429, 2.012944], [7.414524, 0.003587, 4.01996], [7.414755, 1.430522, 6.030233], [7.414524, 0.003587, 8.040506], [7.413186, 1.431429, 10.047522], [6.179011, 2.14398, 0.004883], [6.17891, 3.570747, 2.013446], [6.179203, 2.143869, 4.021914], [6.179029, 3.570815, 6.030233], [6.179203, 2.143869, 8.038552], [6.17891, 3.570747, 10.04702], [4.943344, 4.284218, 0.004883], [4.943344, 5.70932, 2.012944], [4.943344, 4.28444, 4.021914], [4.943344, 5.711132, 6.030233], [4.943344, 4.28444, 8.038552], [4.943344, 5.70932, 10.047522], [3.704217, 6.425625, 0.004883], [3.707483, 7.85086, 2.018543], [3.707466, 6.4244, 4.01996], [3.70645, 7.850263, 6.030233], [3.707466, 6.4244, 8.040506], [3.707483, 7.85086, 10.041923]]}, "relaxed_by_dft_angstrom": {"symbols": ["Ni", "Co", "Co", "Co", "Co", "Co", "Co", "Co", "Co", "Co", "Co", "Co", "Co", "Co", "Co", "Co", "Co", "Co", "Co", "Co", "Co", "Co", "Co", "Co", "Co", "Co", "Co", "Co", "Co", "Co", "Co", "Co", "Co", "Co", "Co", "Co", "Co", "Co", "Co", "Co", "Co", "Co", "Co", "Co", "Co", "Co", "Co", "Co", "Co", "Co", "Co", "Co", "Co", "Co", "Co", "Co", "Co", "Co", "Co", "Co", "Co", "Co", "Co", "Co", "Co", "Co", "Co", "Co", "Co", "Co", "Co", "Co", "Co", "Co", "Co", "Co", "Co", "Co", "Co", "Co", "Co", "Co", "Co", "Co", "Co", "Co", "Co", "Co", "Co", "Co", "Co", "Co", "Co", "Co", "Co", "Co"], "cell": [[9.8848, 0.0, 0.0], [-4.9424, 8.560488, 0.0], [0.0, 0.0, 12.0507]], "positions": [[0.000944, 0.003896, 0.004883], [0.000944, 1.429436, 2.00584], [0.000944, 0.003896, 4.044503], [0.000944, 1.433029, 6.030233], [0.000944, 0.003896, 8.015963], [0.000944, 1.429436, 10.054626], [-1.229176, 2.142549, 0.004883], [-1.235017, 3.570567, 2.012369], [-1.234148, 2.14262, 4.013578], [-1.235338, 3.57001, 6.030233], [-1.234148, 2.14262, 8.046888], [-1.235017, 3.570567, 10.048097], [-2.472188, 4.283025, 0.004883], [-2.470609, 5.710676, 2.012369], [-2.469413, 4.284627, 4.020375], [-2.471252, 5.710676, 6.030233], [-2.469413, 4.284627, 8.040091], [-2.470609, 5.710676, 10.048097], [-3.704389, 6.429743, 0.004883], [-3.706903, 7.851615, 2.00584], [-3.706813, 6.425401, 4.013578], [-3.703791, 7.849818, 6.030233], [-3.706813, 6.425401, 8.046888], [-3.706903, 7.851615, 10.054626], [2.468132, -0.000114, 0.004883], [2.476694, 1.433271, 2.020502], [2.470679, 0.004156, 4.013578], [2.470907, 1.42993, 6.030233], [2.470679, 0.004156, 8.046888], [2.476694, 1.433271, 10.039964], [1.231065, 2.142549, 0.004883], [1.236905, 3.570567, 2.012369], [1.236036, 2.14262, 4.013578], [1.237226, 3.57001, 6.030233], [1.236036, 2.14262, 8.046888], [1.236905, 3.570567, 10.048097], [0.000944, 4.285058, 0.004883], [0.000944, 5.710888, 2.013134], [0.000944, 4.284366, 4.022463], [0.000944, 5.710888, 6.030233], [0.000944, 4.284366, 8.038003], [0.000944, 5.710888, 10.047333], [-1.233861, 6.423803, 0.004883], [-1.234648, 7.851422, 2.012369], [-1.234461, 6.42415, 4.022463], [-1.23497, 7.851979, 6.030233], [-1.234461, 6.42415, 8.038003], [-1.234648, 7.851422, 10.048097], [4.943344, 0.006128, 0.004883], [4.943344, 1.431439, 2.012213], [4.943344, 0.002923, 4.020375], [4.943344, 1.43011, 6.030233], [4.943344, 0.002923, 8.040091], [4.943344, 1.431439, 10.048253], [3.70649, 2.143294, 0.004883], [3.708432, 3.570369, 2.012213], [3.708306, 2.144343, 4.024984], [3.707281, 3.571034, 6.030233], [3.708306, 2.144343, 8.035482], [3.708432, 3.570369, 10.048253], [2.474076, 4.283025, 0.004883], [2.472497, 5.710676, 2.012369], [2.471301, 4.284627, 4.020375], [2.47314, 5.710676, 6.030233], [2.471301, 4.284627, 8.040091], [2.472497, 5.710676, 10.048097], [1.235749, 6.423803, 0.004883], [1.236536, 7.851422, 2.012369], [1.236349, 6.42415, 4.022463], [1.236858, 7.851979, 6.030233], [1.236349, 6.42415, 8.038003], [1.236536, 7.851422, 10.048097], [7.418556, -0.000114, 0.004883], [7.409994, 1.433271, 2.020502], [7.416009, 0.004156, 4.013578], [7.415781, 1.42993, 6.030233], [7.416009, 0.004156, 8.046888], [7.409994, 1.433271, 10.039964], [6.180198, 2.143294, 0.004883], [6.178256, 3.570369, 2.012213], [6.178382, 2.144343, 4.024984], [6.179407, 3.571034, 6.030233], [6.178382, 2.144343, 8.035482], [6.178256, 3.570369, 10.048253], [4.943344, 4.285588, 0.004883], [4.943344, 5.705635, 2.020502], [4.943344, 4.283492, 4.024984], [4.943344, 5.712317, 6.030233], [4.943344, 4.283492, 8.035482], [4.943344, 5.705635, 10.039964], [3.706277, 6.429743, 0.004883], [3.708791, 7.851615, 2.00584], [3.708701, 6.425401, 4.013578], [3.705679, 7.849818, 6.030233], [3.708701, 6.425401, 8.046888], [3.708791, 7.851615, 10.054626]]}}, {"cell": "clean (11-22) twin boundary", "dft_version": "0.2.0", "k_mesh": [5, 5, 2], "energy_eV": -410519.5424346271, "stress_GPa": [[1.3604, -0.0, -0.0], [-0.0, 0.4799, -0.1752], [-0.0, -0.1752, 0.0908]], "total_site_moment_bohr_magnetons": 152.52, "start_made_by": "relaxation in the learned potential PET-OMat", "start_angstrom": {"symbols": ["Co", "Co", "Co", "Co", "Co", "Co", "Co", "Co", "Co", "Co", "Co", "Co", "Co", "Co", "Co", "Co", "Co", "Co", "Co", "Co", "Co", "Co", "Co", "Co", "Co", "Co", "Co", "Co", "Co", "Co", "Co", "Co", "Co", "Co", "Co", "Co", "Co", "Co", "Co", "Co", "Co", "Co", "Co", "Co", "Co", "Co", "Co", "Co", "Co", "Co", "Co", "Co", "Co", "Co", "Co", "Co", "Co", "Co", "Co", "Co", "Co", "Co", "Co", "Co", "Co", "Co", "Co", "Co", "Co", "Co", "Co", "Co", "Co", "Co", "Co", "Co", "Co", "Co", "Co", "Co"], "cell": [[4.280244, 4.716176, -0.0], [-4.280244, 4.716176, -0.0], [0.0, 0.786029, 21.322806]], "positions": [[0.723944, 2.575243, 16.57412], [1.429356, 4.933331, 16.57412], [-1.423323, 6.639956, 17.659697], [-0.703622, 8.998044, 17.659697], [-3.556902, 5.983425, 18.693677], [1.429957, 3.625337, 18.693677], [2.86173, 5.321001, 19.757704], [-0.70843, 7.679089, 19.757704], [0.722395, 4.665199, 20.803039], [-2.849339, 7.023287, 20.803039], [2.862517, 3.218918, 0.538792], [-0.709217, 5.577006, 0.538792], [0.721608, 2.563116, 1.584127], [-2.848552, 4.921204, 1.584127], [-1.41678, 6.616868, 2.648154], [3.570079, 4.25878, 2.648154], [0.716799, 1.244161, 3.682134], [1.4365, 3.602249, 3.682134], [-1.416178, 5.308874, 4.767712], [-0.710766, 7.666962, 4.767712], [3.580911, 5.60091, 15.579038], [-1.427612, 7.958998, 15.579038], [0.703545, 3.863299, 14.423604], [-2.830489, 6.221387, 14.423604], [-1.425213, 7.945922, 13.262714], [-0.701731, 5.587834, 13.262714], [0.724181, 2.568097, 12.275909], [1.429119, 4.926185, 12.275909], [-1.421159, 6.626844, 11.177672], [-0.705785, 8.984932, 11.177672], [0.718963, 1.257273, 10.164159], [1.434337, 3.615361, 10.164159], [-1.415941, 5.31602, 9.065922], [-0.711003, 7.674108, 9.065922], [0.714909, 4.65437, 8.079118], [1.438391, 2.296283, 8.079118], [2.843667, 4.020818, 6.918227], [-0.690367, 6.378906, 6.918227], [1.440789, 2.283207, 5.762793], [-3.567734, 4.641295, 5.762793], [0.723944, 7.291419, 16.57412], [-2.850888, 4.933331, 16.57412], [2.856921, 6.639956, 17.659697], [-0.703622, 4.281868, 17.659697], [0.723342, 5.983425, 18.693677], [1.429957, 8.341513, 18.693677], [-1.418514, 5.321001, 19.757704], [-0.70843, 2.962913, 19.757704], [0.722395, 9.381375, 20.803039], [1.430905, 7.023287, 20.803039], [-1.417727, 3.218918, 0.538792], [-0.709217, 0.86083, 0.538792], [0.721608, 7.279292, 1.584127], [1.431692, 4.921204, 1.584127], [-1.41678, 1.900692, 2.648154], [-0.710165, 4.25878, 2.648154], [0.716799, 5.960337, 3.682134], [-2.843743, 3.602249, 3.682134], [2.864065, 5.308874, 4.767712], [-0.710766, 2.950786, 4.767712], [-0.699333, 5.60091, 15.579038], [-1.427612, 3.242822, 15.579038], [0.703545, 8.579475, 14.423604], [1.449755, 6.221387, 14.423604], [-1.425213, 3.229747, 13.262714], [3.578513, 5.587834, 13.262714], [0.724181, 7.284273, 12.275909], [-2.851125, 4.926185, 12.275909], [2.859085, 6.626844, 11.177672], [-0.705785, 4.268756, 11.177672], [0.718963, 5.973449, 10.164159], [-2.845907, 3.615361, 10.164159], [2.864303, 5.31602, 9.065922], [-0.711003, 2.957932, 9.065922], [-3.565335, 4.65437, 8.079118], [1.438391, 7.012458, 8.079118], [-1.436577, 4.020818, 6.918227], [-0.690367, 1.66273, 6.918227], [1.440789, 6.999383, 5.762793], [0.71251, 4.641295, 5.762793]]}, "relaxed_by_dft_angstrom": {"symbols": ["Co", "Co", "Co", "Co", "Co", "Co", "Co", "Co", "Co", "Co", "Co", "Co", "Co", "Co", "Co", "Co", "Co", "Co", "Co", "Co", "Co", "Co", "Co", "Co", "Co", "Co", "Co", "Co", "Co", "Co", "Co", "Co", "Co", "Co", "Co", "Co", "Co", "Co", "Co", "Co", "Co", "Co", "Co", "Co", "Co", "Co", "Co", "Co", "Co", "Co", "Co", "Co", "Co", "Co", "Co", "Co", "Co", "Co", "Co", "Co", "Co", "Co", "Co", "Co", "Co", "Co", "Co", "Co", "Co", "Co", "Co", "Co", "Co", "Co", "Co", "Co", "Co", "Co", "Co", "Co"], "cell": [[4.280244, 4.716176, 0.0], [-4.280244, 4.716176, 0.0], [0.0, 0.786029, 21.322806]], "positions": [[0.732962, 2.529974, 16.562484], [1.420337, 4.888062, 16.562484], [-1.426936, 6.599823, 17.658093], [-0.700009, 8.957911, 17.658093], [-3.56011, 5.962594, 18.68955], [1.433165, 3.604506, 18.68955], [2.861705, 5.31477, 19.758347], [-0.708406, 7.672858, 19.758347], [0.724321, 4.660887, 20.80102], [-2.851266, 7.018975, 20.80102], [2.864443, 3.22323, 0.540811], [-0.711144, 5.581318, 0.540811], [0.721583, 2.569347, 1.583484], [-2.848528, 4.927435, 1.583484], [-1.419988, 6.637699, 2.652281], [3.573287, 4.279611, 2.652281], [0.713186, 1.284294, 3.683738], [1.440113, 3.642382, 3.683738], [-1.40716, 5.354143, 4.779347], [-0.719785, 7.712231, 4.779347], [3.563577, 5.572901, 15.574572], [-1.410278, 7.930989, 15.574572], [0.697778, 3.814383, 14.421093], [-2.824722, 6.172471, 14.421093], [-1.410593, 7.943969, 13.262418], [-0.716351, 5.585881, 13.262418], [0.733114, 2.537089, 12.284213], [1.420186, 4.895177, 12.284213], [-1.429402, 6.611504, 11.176826], [-0.697543, 8.969592, 11.176826], [0.71072, 1.272613, 10.165005], [1.442579, 3.630701, 10.165005], [-1.407008, 5.347028, 9.057618], [-0.719936, 7.705116, 9.057618], [0.729529, 4.656324, 8.079413], [1.423771, 2.298236, 8.079413], [2.8379, 4.069734, 6.920738], [-0.6846, 6.427822, 6.920738], [1.423455, 2.311216, 5.76726], [-3.5504, 4.669304, 5.76726], [0.732962, 7.24615, 16.562484], [-2.859907, 4.888062, 16.562484], [2.853308, 6.599823, 17.658093], [-0.700009, 4.241735, 17.658093], [0.720134, 5.962594, 18.68955], [1.433165, 8.320682, 18.68955], [-1.418539, 5.31477, 19.758347], [-0.708406, 2.956682, 19.758347], [0.724321, 9.377063, 20.80102], [1.428978, 7.018975, 20.80102], [-1.415801, 3.22323, 0.540811], [-0.711144, 0.865142, 0.540811], [0.721583, 7.285523, 1.583484], [1.431716, 4.927435, 1.583484], [-1.419988, 1.921523, 2.652281], [-0.706957, 4.279611, 2.652281], [0.713186, 6.00047, 3.683738], [-2.840131, 3.642382, 3.683738], [2.873084, 5.354143, 4.779347], [-0.719785, 2.996055, 4.779347], [-0.716667, 5.572901, 15.574572], [-1.410278, 3.214813, 15.574572], [0.697778, 8.530559, 14.421093], [1.455522, 6.172471, 14.421093], [-1.410593, 3.227793, 13.262418], [3.563893, 5.585881, 13.262418], [0.733114, 7.253265, 12.284213], [-2.860058, 4.895177, 12.284213], [2.850842, 6.611504, 11.176826], [-0.697543, 4.253416, 11.176826], [0.71072, 5.988789, 10.165005], [-2.837665, 3.630701, 10.165005], [2.873236, 5.347028, 9.057618], [-0.719936, 2.98894, 9.057618], [-3.550715, 4.656324, 8.079413], [1.423771, 7.014412, 8.079413], [-1.442344, 4.069734, 6.920738], [-0.6846, 1.711646, 6.920738], [1.423455, 7.027392, 5.76726], [0.729844, 4.669304, 5.76726]]}}, {"cell": "(11-22) twin boundary with one Ni", "site": "in place of one Co, 0.0 Å from site 4, with like sites only 2.47 Å apart, 12 neighbours at 2.43–2.50 Å and the next at 3.48, +0.8 µB", "energy_from_the_grain_eV": 0.0, "dft_version": "0.2.0", "k_mesh": [5, 5, 2], "energy_eV": -411233.4267328249, "stress_GPa": [[1.2785, 0.044, -0.0001], [0.044, 0.5003, -0.0145], [-0.0001, -0.0145, 0.0651]], "total_site_moment_bohr_magnetons": 151.67, "start_made_by": "relaxation in the learned potential PET-OMat", "start_angstrom": {"symbols": ["Co", "Co", "Co", "Co", "Co", "Co", "Co", "Co", "Co", "Co", "Co", "Co", "Co", "Co", "Co", "Co", "Co", "Co", "Co", "Co", "Co", "Co", "Co", "Co", "Co", "Co", "Co", "Co", "Co", "Co", "Co", "Co", "Co", "Co", "Co", "Co", "Co", "Co", "Co", "Co", "Co", "Co", "Co", "Co", "Co", "Co", "Co", "Co", "Co", "Co", "Co", "Co", "Co", "Co", "Co", "Co", "Co", "Ni", "Co", "Co", "Co", "Co", "Co", "Co", "Co", "Co", "Co", "Co", "Co", "Co", "Co", "Co", "Co", "Co", "Co", "Co", "Co", "Co", "Co", "Co"], "cell": [[4.280244, 4.716176, 0.0], [-4.280244, 4.716176, 0.0], [0.0, 0.786029, 21.322806]], "positions": [[0.73603, 2.530192, 16.567321], [1.424057, 4.888556, 16.56743], [-1.423403, 6.599094, 17.663333], [-0.696462, 8.957627, 17.6623], [-3.556608, 5.961724, 18.694762], [1.436362, 3.604392, 18.693366], [2.86498, 5.313671, 19.762785], [-0.70534, 7.672825, 19.762618], [0.727538, 4.659744, 20.805463], [-2.847207, 7.018366, 20.805129], [2.868386, 3.222196, 0.546011], [-0.707831, 5.582596, 0.546008], [0.725505, 2.567625, 1.588567], [-2.847333, 4.927558, 1.586586], [-1.416903, 6.637465, 2.656508], [3.577917, 4.282314, 2.65438], [0.717452, 1.28633, 3.692331], [1.445055, 3.64194, 3.687677], [-1.404636, 5.356462, 4.787925], [-0.714719, 7.70876, 4.787377], [3.566244, 5.572031, 15.578891], [-1.407168, 7.928977, 15.57989], [0.701177, 3.816995, 14.425918], [-2.821934, 6.174717, 14.426027], [-1.407491, 7.949823, 13.26739], [-0.712484, 5.592618, 13.267163], [0.736865, 2.543455, 12.289362], [1.424766, 4.901553, 12.289117], [-1.425594, 6.61788, 11.181407], [-0.693143, 8.975854, 11.181818], [0.714889, 1.278911, 10.170737], [1.446442, 3.63737, 10.169909], [-1.40236, 5.352705, 9.063032], [-0.715201, 7.712126, 9.063373], [0.733978, 4.662691, 8.083249], [1.427658, 2.304992, 8.086125], [2.842427, 4.070714, 6.926192], [-0.680982, 6.427264, 6.924958], [1.426267, 2.317197, 5.775872], [-3.549373, 4.671433, 5.77721], [0.736302, 7.246208, 16.567727], [-2.856247, 4.888647, 16.566922], [2.857085, 6.598883, 17.663538], [-0.69695, 4.241582, 17.662529], [0.723346, 5.962287, 18.694757], [1.436691, 8.320452, 18.693927], [-1.414742, 5.313645, 19.763652], [-0.704897, 2.955873, 19.76299], [0.728065, 9.376483, 20.805793], [1.431898, 7.019618, 20.806953], [-1.411165, 3.223446, 0.544635], [-0.707141, 0.866449, 0.545161], [0.725021, 7.280897, 1.584464], [1.435326, 4.920941, 1.58432], [-1.415099, 1.915003, 2.654286], [-0.699071, 4.278996, 2.659485], [0.717403, 5.997975, 3.686604], [-2.836479, 3.643839, 3.687925], [2.876297, 5.352514, 4.786024], [-0.714087, 2.995801, 4.780472], [-0.713531, 5.571865, 15.579156], [-1.407167, 3.212821, 15.579816], [0.701278, 8.533224, 14.426057], [1.458014, 6.174955, 14.425906], [-1.407658, 3.233569, 13.267299], [3.568098, 5.592887, 13.267081], [0.736436, 7.25942, 12.289162], [-2.855641, 4.901164, 12.289359], [2.854686, 6.617662, 11.181657], [-0.692807, 4.259841, 11.182198], [0.715503, 5.995619, 10.169472], [-2.833147, 3.63687, 10.170737], [2.87727, 5.35313, 9.062175], [-0.716339, 2.995186, 9.062835], [-3.545527, 4.665689, 8.08406], [1.426345, 7.021444, 8.082809], [-1.437097, 4.070938, 6.928127], [-0.681572, 1.712567, 6.925123], [1.423467, 7.025684, 5.773833], [0.733055, 4.66947, 5.770477]]}, "relaxed_by_dft_angstrom": {"symbols": ["Co", "Co", "Co", "Co", "Co", "Co", "Co", "Co", "Co", "Co", "Co", "Co", "Co", "Co", "Co", "Co", "Co", "Co", "Co", "Co", "Co", "Co", "Co", "Co", "Co", "Co", "Co", "Co", "Co", "Co", "Co", "Co", "Co", "Co", "Co", "Co", "Co", "Co", "Co", "Co", "Co", "Co", "Co", "Co", "Co", "Co", "Co", "Co", "Co", "Co", "Co", "Co", "Co", "Co", "Co", "Co", "Co", "Ni", "Co", "Co", "Co", "Co", "Co", "Co", "Co", "Co", "Co", "Co", "Co", "Co", "Co", "Co", "Co", "Co", "Co", "Co", "Co", "Co", "Co", "Co"], "cell": [[4.280244, 4.716176, 0.0], [-4.280244, 4.716176, 0.0], [0.0, 0.786029, 21.322806]], "positions": [[0.737559, 2.520078, 16.565928], [1.42313, 4.878702, 16.566219], [-1.423464, 6.590182, 17.662336], [-0.695168, 8.949906, 17.663232], [-3.557692, 5.960325, 18.694893], [1.439477, 3.602308, 18.69473], [2.864584, 5.313532, 19.76582], [-0.704103, 7.67079, 19.764474], [0.726478, 4.660624, 20.802528], [-2.845777, 7.025726, 20.806103], [2.86827, 3.224555, 0.544653], [-0.706793, 5.587945, 0.552412], [0.724807, 2.573028, 1.58713], [-2.847973, 4.92679, 1.58636], [-1.419766, 6.645715, 2.65356], [3.581476, 4.291204, 2.655542], [0.718819, 1.281419, 3.688201], [1.445463, 3.649294, 3.686647], [-1.406752, 5.348493, 4.781393], [-0.708906, 7.708212, 4.781315], [3.566701, 5.561427, 15.581488], [-1.405601, 7.919616, 15.582386], [0.701457, 3.805866, 14.427263], [-2.820121, 6.16378, 14.427683], [-1.406059, 7.959537, 13.265247], [-0.711922, 5.60219, 13.264967], [0.739275, 2.54325, 12.291453], [1.423435, 4.901474, 12.291583], [-1.42691, 6.614652, 11.18115], [-0.691314, 8.972698, 11.182577], [0.713016, 1.28314, 10.170811], [1.449057, 3.643761, 10.167876], [-1.400182, 5.353433, 9.060121], [-0.716636, 7.714104, 9.058179], [0.738933, 4.660066, 8.081571], [1.428247, 2.298278, 8.08947], [2.843629, 4.070636, 6.923518], [-0.684161, 6.43125, 6.921797], [1.419264, 2.326391, 5.776574], [-3.548909, 4.675753, 5.775314], [0.737512, 7.236609, 16.566965], [-2.856994, 4.878794, 16.566955], [2.85639, 6.589816, 17.661482], [-0.695275, 4.233891, 17.664086], [0.723117, 5.960893, 18.696382], [1.438698, 8.319168, 18.696502], [-1.415224, 5.31372, 19.766101], [-0.703439, 2.95168, 19.762061], [0.727236, 9.377391, 20.804603], [1.432127, 7.024574, 20.81223], [-1.408526, 3.223536, 0.538618], [-0.709314, 0.873985, 0.547965], [0.725592, 7.298702, 1.593623], [1.435054, 4.921105, 1.575135], [-1.416831, 1.92862, 2.661485], [-0.704545, 4.283749, 2.664361], [0.719302, 6.009291, 3.686533], [-2.839896, 3.646437, 3.691615], [2.876824, 5.350937, 4.789552], [-0.725938, 2.998783, 4.778659], [-0.713707, 5.561532, 15.581757], [-1.405517, 3.203899, 15.582541], [0.701189, 8.52153, 14.427967], [1.460155, 6.164039, 14.427825], [-1.406031, 3.243218, 13.265763], [3.568422, 5.601891, 13.264671], [0.738801, 7.259729, 12.291022], [-2.856455, 4.900908, 12.292523], [2.852808, 6.614898, 11.182465], [-0.690504, 4.256129, 11.183284], [0.713559, 6.000414, 10.167867], [-2.83036, 3.642972, 10.168694], [2.87837, 5.356918, 9.058818], [-0.714719, 2.995772, 9.06024], [-3.545296, 4.66339, 8.084714], [1.426259, 7.022837, 8.088462], [-1.438221, 4.075744, 6.930473], [-0.685193, 1.720956, 6.921359], [1.419357, 7.02354, 5.769467], [0.729384, 4.670157, 5.76569]]}}, {"cell": "(11-22) twin boundary with one Ni", "site": "in place of one Co, 0.0 Å from site 1, with like sites only 2.31 Å apart, 11 neighbours at 2.32–2.53 Å and the next at 3.39, +0.8 µB", "energy_from_the_grain_eV": 0.036, "dft_version": "0.2.0", "k_mesh": [5, 5, 2], "energy_eV": -411233.3912290883, "stress_GPa": [[1.303, -0.0046, -0.0661], [-0.0046, 0.5678, -0.1128], [-0.0661, -0.1128, 0.06]], "total_site_moment_bohr_magnetons": 151.62, "start_made_by": "relaxation in the learned potential PET-OMat", "start_angstrom": {"symbols": ["Co", "Co", "Co", "Co", "Co", "Co", "Co", "Co", "Co", "Co", "Co", "Co", "Co", "Co", "Co", "Co", "Co", "Co", "Co", "Co", "Co", "Co", "Co", "Co", "Co", "Co", "Co", "Co", "Co", "Co", "Co", "Co", "Co", "Co", "Co", "Co", "Co", "Co", "Co", "Co", "Co", "Co", "Co", "Co", "Co", "Co", "Co", "Co", "Co", "Co", "Co", "Co", "Co", "Co", "Co", "Co", "Co", "Co", "Co", "Co", "Co", "Co", "Co", "Co", "Co", "Co", "Co", "Co", "Co", "Co", "Co", "Co", "Co", "Co", "Co", "Ni", "Co", "Co", "Co", "Co"], "cell": [[4.280244, 4.716176, 0.0], [-4.280244, 4.716176, 0.0], [0.0, 0.786029, 21.322806]], "positions": [[0.736597, 2.53044, 16.567522], [1.424381, 4.888845, 16.567416], [-1.423186, 6.599228, 17.663392], [-0.696423, 8.957764, 17.662701], [-3.556665, 5.962119, 18.694624], [1.43649, 3.60447, 18.694076], [2.864803, 5.314271, 19.763128], [-0.70537, 7.672763, 19.762878], [0.727445, 4.660558, 20.806039], [-2.848329, 7.018685, 20.805611], [2.867067, 3.222856, 0.545855], [-0.708202, 5.581257, 0.545151], [0.723834, 2.569104, 1.588038], [-2.8461, 4.92744, 1.586633], [-1.41778, 6.636118, 2.656564], [3.575593, 4.279165, 2.656182], [0.715995, 1.282944, 3.687386], [1.441755, 3.641175, 3.688175], [-1.405046, 5.353244, 4.788336], [-0.721167, 7.713589, 4.780523], [3.566847, 5.572171, 15.57924], [-1.406513, 7.929447, 15.580168], [0.702448, 3.817879, 14.425968], [-2.821611, 6.175474, 14.427105], [-1.406537, 7.949284, 13.268133], [-0.7112, 5.593651, 13.267156], [0.738049, 2.542793, 12.289821], [1.425555, 4.902313, 12.288062], [-1.422933, 6.617649, 11.180833], [-0.689764, 8.977006, 11.183926], [0.719117, 1.277197, 10.170148], [1.449087, 3.633402, 10.174625], [-1.400786, 5.352481, 9.063505], [-0.711907, 7.714064, 9.063111], [0.742653, 4.665845, 8.086277], [1.428161, 2.3075, 8.085655], [2.841889, 4.068744, 6.920431], [-0.680168, 6.425555, 6.921098], [1.424084, 2.306422, 5.774205], [-3.554702, 4.67012, 5.767548], [0.736678, 7.246483, 16.5678], [-2.855832, 4.888709, 16.567342], [2.85715, 6.599173, 17.663534], [-0.69668, 4.24166, 17.66266], [0.723231, 5.962248, 18.694616], [1.436562, 8.320514, 18.694165], [-1.415295, 5.314153, 19.763356], [-0.705056, 2.95672, 19.76295], [0.726897, 9.376518, 20.805635], [1.432022, 7.018919, 20.805562], [-1.413149, 3.223055, 0.545731], [-0.708597, 0.865263, 0.544927], [0.724234, 7.284892, 1.588124], [1.433776, 4.927191, 1.58838], [-1.41739, 1.920192, 2.655955], [-0.705746, 4.279035, 2.657543], [0.71526, 6.000458, 3.690396], [-2.837875, 3.640782, 3.688959], [2.872765, 5.355084, 4.783489], [-0.717451, 2.994472, 4.781689], [-0.71314, 5.572169, 15.57913], [-1.406377, 3.213184, 15.57997], [0.70221, 8.533577, 14.425998], [1.4591, 6.175351, 14.42639], [-1.40552, 3.233132, 13.267503], [3.569264, 5.592381, 13.267136], [0.739207, 7.259771, 12.290259], [-2.852933, 4.900993, 12.290267], [2.857718, 6.618171, 11.181945], [-0.692627, 4.260202, 11.181711], [0.716083, 5.992302, 10.173853], [-2.834745, 3.636718, 10.169816], [2.881975, 5.343642, 9.065821], [-0.705163, 2.996048, 9.061055], [-3.546468, 4.668955, 8.079412], [1.431481, 7.024963, 8.093273], [-1.444, 4.072635, 6.92525], [-0.690179, 1.715843, 6.931903], [1.421733, 7.028938, 5.761938], [0.732464, 4.662763, 5.772329]]}, "relaxed_by_dft_angstrom": {"symbols": ["Co", "Co", "Co", "Co", "Co", "Co", "Co", "Co", "Co", "Co", "Co", "Co", "Co", "Co", "Co", "Co", "Co", "Co", "Co", "Co", "Co", "Co", "Co", "Co", "Co", "Co", "Co", "Co", "Co", "Co", "Co", "Co", "Co", "Co", "Co", "Co", "Co", "Co", "Co", "Co", "Co", "Co", "Co", "Co", "Co", "Co", "Co", "Co", "Co", "Co", "Co", "Co", "Co", "Co", "Co", "Co", "Co", "Co", "Co", "Co", "Co", "Co", "Co", "Co", "Co", "Co", "Co", "Co", "Co", "Co", "Co", "Co", "Co", "Co", "Co", "Ni", "Co", "Co", "Co", "Co"], "cell": [[4.280244, 4.716176, 0.0], [-4.280244, 4.716176, 0.0], [0.0, 0.786029, 21.322806]], "positions": [[0.738961, 2.520434, 16.567014], [1.424109, 4.877908, 16.56709], [-1.423487, 6.589555, 17.662611], [-0.695193, 8.947395, 17.663525], [-3.558386, 5.95916, 18.695695], [1.438256, 3.601214, 18.696488], [2.863868, 5.310593, 19.764676], [-0.705117, 7.668796, 19.76546], [0.72633, 4.658059, 20.805641], [-2.848427, 7.015827, 20.805532], [2.8653, 3.225238, 0.54687], [-0.709257, 5.582374, 0.545902], [0.722109, 2.57128, 1.585571], [-2.847736, 4.929496, 1.586734], [-1.421143, 6.635779, 2.654794], [3.574581, 4.280448, 2.657258], [0.712299, 1.290558, 3.687906], [1.439168, 3.645463, 3.687736], [-1.405173, 5.360498, 4.791207], [-0.725876, 7.717491, 4.7792], [3.567976, 5.561093, 15.584648], [-1.403978, 7.919297, 15.581306], [0.703564, 3.807698, 14.428111], [-2.818826, 6.165, 14.428991], [-1.404062, 7.961006, 13.264738], [-0.709755, 5.606396, 13.263237], [0.741767, 2.547663, 12.292987], [1.424799, 4.910115, 12.285399], [-1.422868, 6.617903, 11.179173], [-0.68942, 8.982513, 11.179034], [0.721419, 1.280935, 10.174344], [1.449872, 3.641162, 10.175811], [-1.401314, 5.351488, 9.061169], [-0.700897, 7.720457, 9.052847], [0.750374, 4.675707, 8.077353], [1.434141, 2.31089, 8.093321], [2.844925, 4.069871, 6.916191], [-0.692857, 6.423926, 6.928677], [1.41706, 2.311192, 5.774804], [-3.551769, 4.669761, 5.761335], [0.738144, 7.235271, 16.566404], [-2.855682, 4.877477, 16.567227], [2.856553, 6.589867, 17.663664], [-0.695076, 4.231656, 17.66293], [0.721717, 5.959444, 18.696204], [1.438312, 8.317308, 18.696277], [-1.416381, 5.310628, 19.764549], [-0.704933, 2.952823, 19.765518], [0.726051, 9.373772, 20.805343], [1.431704, 7.015965, 20.806468], [-1.414774, 3.225559, 0.546193], [-0.709536, 0.866251, 0.545303], [0.72149, 7.287747, 1.586639], [1.432085, 4.930113, 1.588351], [-1.420288, 1.921136, 2.652584], [-0.705459, 4.281214, 2.658086], [0.713494, 6.010834, 3.692612], [-2.839729, 3.646443, 3.686999], [2.868425, 5.362704, 4.785438], [-0.724001, 2.997156, 4.780854], [-0.713066, 5.560414, 15.581477], [-1.403669, 3.201788, 15.582675], [0.703781, 8.522369, 14.429515], [1.462325, 6.164925, 14.428159], [-1.402988, 3.247586, 13.265614], [3.570462, 5.599832, 13.268679], [0.742672, 7.264701, 12.291386], [-2.852664, 4.909944, 12.292931], [2.860539, 6.611922, 11.190554], [-0.691323, 4.260685, 11.178343], [0.71414, 6.004717, 10.169599], [-2.834208, 3.636819, 10.159397], [2.884576, 5.358162, 9.063236], [-0.703463, 2.998445, 9.055827], [-3.550277, 4.675088, 8.08073], [1.439795, 7.030068, 8.090019], [-1.442674, 4.066279, 6.927327], [-0.684843, 1.712422, 6.934854], [1.411014, 7.030105, 5.774225], [0.725472, 4.661012, 5.762437]]}}, {"cell": "(11-22) twin boundary with one Ni", "site": "in place of one Co, 0.0 Å from site 3, with like sites only 2.48 Å apart, 12 neighbours at 2.47–2.54 Å and the next at 3.47, +0.8 µB", "energy_from_the_grain_eV": 0.057, "dft_version": "0.2.0", "k_mesh": [5, 5, 2], "energy_eV": -411233.3700287296, "stress_GPa": [[1.2725, 0.0527, -0.0031], [0.0527, 0.5652, -0.0296], [-0.0031, -0.0296, 0.084]], "total_site_moment_bohr_magnetons": 151.54, "start_made_by": "relaxation in the learned potential PET-OMat", "start_angstrom": {"symbols": ["Co", "Co", "Co", "Co", "Co", "Co", "Co", "Co", "Co", "Co", "Co", "Co", "Co", "Co", "Co", "Co", "Co", "Co", "Co", "Co", "Co", "Co", "Co", "Co", "Co", "Co", "Co", "Co", "Co", "Co", "Co", "Co", "Co", "Co", "Co", "Co", "Co", "Co", "Co", "Co", "Co", "Co", "Co", "Co", "Co", "Co", "Co", "Co", "Co", "Co", "Co", "Co", "Co", "Co", "Co", "Co", "Co", "Co", "Co", "Co", "Co", "Co", "Co", "Ni", "Co", "Co", "Co", "Co", "Co", "Co", "Co", "Co", "Co", "Co", "Co", "Co", "Co", "Co", "Co", "Co"], "cell": [[4.280244, 4.716176, 0.0], [-4.280244, 4.716176, 0.0], [0.0, 0.786029, 21.322806]], "positions": [[0.736126, 2.53186, 16.56728], [1.423062, 4.889274, 16.568062], [-1.423736, 6.599251, 17.662781], [-0.697066, 8.956383, 17.662494], [-3.557012, 5.962174, 18.69467], [1.436941, 3.604299, 18.694007], [2.865297, 5.314005, 19.763066], [-0.705591, 7.671731, 19.762749], [0.727948, 4.659667, 20.806014], [-2.848119, 7.017674, 20.806091], [2.867921, 3.221595, 0.545939], [-0.707558, 5.58029, 0.545365], [0.725026, 2.56762, 1.588755], [-2.845104, 4.92626, 1.587738], [-1.416284, 6.635853, 2.657374], [3.576898, 4.27815, 2.656824], [0.716921, 1.281976, 3.689353], [1.44401, 3.64046, 3.688238], [-1.40316, 5.352759, 4.784722], [-0.716202, 7.711552, 4.783805], [3.572875, 5.570532, 15.579652], [-1.407741, 7.929774, 15.579318], [0.699046, 3.813927, 14.425808], [-2.820955, 6.176555, 14.426146], [-1.407809, 7.949842, 13.268249], [-0.70753, 5.589564, 13.265727], [0.736493, 2.545488, 12.289545], [1.424129, 4.902101, 12.287776], [-1.426102, 6.6186, 11.182087], [-0.693518, 8.97536, 11.182194], [0.714563, 1.280359, 10.170029], [1.446759, 3.637929, 10.170228], [-1.403021, 5.353765, 9.062258], [-0.716748, 7.711795, 9.063091], [0.733942, 4.66403, 8.084525], [1.42656, 2.305815, 8.083886], [2.841442, 4.071746, 6.925839], [-0.680104, 6.430048, 6.92537], [1.427603, 2.308043, 5.77234], [-3.54692, 4.665539, 5.772478], [0.734439, 7.251013, 16.571442], [-2.856362, 4.894248, 16.568517], [2.857707, 6.598341, 17.664343], [-0.696326, 4.239645, 17.661874], [0.723537, 5.961365, 18.694327], [1.435946, 8.319352, 18.692335], [-1.415121, 5.313636, 19.76356], [-0.704905, 2.956602, 19.762671], [0.727598, 9.375401, 20.805681], [1.43244, 7.018095, 20.805333], [-1.412241, 3.221744, 0.545882], [-0.707862, 0.864112, 0.545307], [0.725344, 7.283753, 1.588465], [1.435275, 4.926165, 1.588147], [-1.416251, 1.919532, 2.65743], [-0.703476, 4.278297, 2.656819], [0.716779, 5.998201, 3.689248], [-2.83614, 3.640682, 3.688279], [2.8771, 5.352748, 4.784529], [-0.716087, 2.995452, 4.783797], [-0.709542, 5.568625, 15.580977], [-1.411395, 3.215282, 15.579594], [0.701634, 8.538908, 14.425797], [1.459476, 6.175274, 14.425729], [-1.412051, 3.236575, 13.267452], [3.574257, 5.591622, 13.266487], [0.734878, 7.2647, 12.285008], [-2.855723, 4.907663, 12.288038], [2.855475, 6.617998, 11.180426], [-0.692889, 4.258773, 11.18276], [0.715183, 5.995572, 10.170207], [-2.834368, 3.637147, 10.171736], [2.877439, 5.353957, 9.062897], [-0.716378, 2.996655, 9.06299], [-3.546418, 4.663754, 8.084686], [1.426832, 7.02226, 8.084395], [-1.438781, 4.07189, 6.925915], [-0.680581, 1.713563, 6.9256], [1.427704, 7.024349, 5.772131], [0.733618, 4.665697, 5.772328]]}, "relaxed_by_dft_angstrom": {"symbols": ["Co", "Co", "Co", "Co", "Co", "Co", "Co", "Co", "Co", "Co", "Co", "Co", "Co", "Co", "Co", "Co", "Co", "Co", "Co", "Co", "Co", "Co", "Co", "Co", "Co", "Co", "Co", "Co", "Co", "Co", "Co", "Co", "Co", "Co", "Co", "Co", "Co", "Co", "Co", "Co", "Co", "Co", "Co", "Co", "Co", "Co", "Co", "Co", "Co", "Co", "Co", "Co", "Co", "Co", "Co", "Co", "Co", "Co", "Co", "Co", "Co", "Co", "Co", "Ni", "Co", "Co", "Co", "Co", "Co", "Co", "Co", "Co", "Co", "Co", "Co", "Co", "Co", "Co", "Co", "Co"], "cell": [[4.280244, 4.716176, 0.0], [-4.280244, 4.716176, 0.0], [0.0, 0.786029, 21.322806]], "positions": [[0.736758, 2.520683, 16.563591], [1.418987, 4.883276, 16.560821], [-1.42422, 6.592402, 17.663139], [-0.697564, 8.947284, 17.6622], [-3.559424, 5.957034, 18.697535], [1.438528, 3.594335, 18.695278], [2.864749, 5.307374, 19.764367], [-0.70417, 7.665609, 19.764519], [0.727569, 4.65632, 20.806504], [-2.846843, 7.015043, 20.806439], [2.867413, 3.223839, 0.546494], [-0.707149, 5.580978, 0.545578], [0.724474, 2.571106, 1.587195], [-2.844756, 4.929359, 1.587013], [-1.418179, 6.638806, 2.655621], [3.578691, 4.281065, 2.655741], [0.715998, 1.292777, 3.688764], [1.444588, 3.650839, 3.688597], [-1.402524, 5.36338, 4.784696], [-0.717351, 7.721328, 4.784885], [3.573504, 5.555357, 15.580733], [-1.405448, 7.920797, 15.580679], [0.697083, 3.814298, 14.427054], [-2.811421, 6.171817, 14.427785], [-1.406973, 7.960916, 13.267288], [-0.70496, 5.596785, 13.263401], [0.737957, 2.541992, 12.294512], [1.418375, 4.905319, 12.296197], [-1.427683, 6.616237, 11.183079], [-0.692857, 8.971102, 11.182974], [0.711113, 1.281164, 10.168189], [1.448875, 3.635017, 10.16923], [-1.402457, 5.351829, 9.062096], [-0.716651, 7.709584, 9.059249], [0.733462, 4.655129, 8.086054], [1.427251, 2.297116, 8.08586], [2.841087, 4.083437, 6.924037], [-0.680238, 6.440864, 6.924884], [1.426535, 2.319098, 5.768836], [-3.54623, 4.677062, 5.76913], [0.732995, 7.238678, 16.57181], [-2.857301, 4.888109, 16.581246], [2.860128, 6.594715, 17.666237], [-0.69651, 4.229695, 17.662021], [0.723914, 5.954908, 18.696466], [1.436677, 8.311152, 18.693064], [-1.41587, 5.307731, 19.762787], [-0.704276, 2.95235, 19.766919], [0.727627, 9.372835, 20.806184], [1.432901, 7.01384, 20.805563], [-1.412957, 3.224512, 0.546919], [-0.706882, 0.865328, 0.545144], [0.724596, 7.287009, 1.586597], [1.435688, 4.929099, 1.586539], [-1.418291, 1.922488, 2.655614], [-0.701367, 4.281136, 2.655931], [0.716172, 6.008885, 3.688912], [-2.835857, 3.650716, 3.688441], [2.877661, 5.363439, 4.785234], [-0.717476, 3.005244, 4.784903], [-0.705463, 5.55802, 15.583595], [-1.416813, 3.203003, 15.578536], [0.701898, 8.536764, 14.428633], [1.464061, 6.192535, 14.426948], [-1.418603, 3.237556, 13.270582], [3.576352, 5.59397, 13.263995], [0.734005, 7.260744, 12.287264], [-2.856252, 4.909581, 12.278039], [2.856019, 6.618765, 11.179117], [-0.692285, 4.252672, 11.184167], [0.713735, 5.995655, 10.168873], [-2.832967, 3.636057, 10.171058], [2.878146, 5.351354, 9.059847], [-0.717421, 2.996331, 9.05681], [-3.546449, 4.655358, 8.085909], [1.427118, 7.012413, 8.086859], [-1.439562, 4.084266, 6.923767], [-0.680349, 1.725404, 6.92493], [1.426299, 7.035569, 5.7699], [0.734104, 4.676652, 5.769409]]}}, {"cell": "clean (10-13) twin boundary", "dft_version": "0.2.0", "k_mesh": [5, 4, 2], "energy_eV": -492624.10364061885, "stress_GPa": [[1.2645, -0.041, 0.0491], [-0.041, -0.2056, 0.6245], [0.0491, 0.6245, -1.3736]], "total_site_moment_bohr_magnetons": 182.85, "start_made_by": "relaxation in the learned potential PET-OMat", "start_angstrom": {"symbols": ["Co", "Co", "Co", "Co", "Co", "Co", "Co", "Co", "Co", "Co", "Co", "Co", "Co", "Co", "Co", "Co", "Co", "Co", "Co", "Co", "Co", "Co", "Co", "Co", "Co", "Co", "Co", "Co", "Co", "Co", "Co", "Co", "Co", "Co", "Co", "Co", "Co", "Co", "Co", "Co", "Co", "Co", "Co", "Co", "Co", "Co", "Co", "Co", "Co", "Co", "Co", "Co", "Co", "Co", "Co", "Co", "Co", "Co", "Co", "Co", "Co", "Co", "Co", "Co", "Co", "Co", "Co", "Co", "Co", "Co", "Co", "Co", "Co", "Co", "Co", "Co", "Co", "Co", "Co", "Co", "Co", "Co", "Co", "Co", "Co", "Co", "Co", "Co", "Co", "Co", "Co", "Co", "Co", "Co", "Co", "Co"], "cell": [[7.4136, -0.0, -0.0], [-1.2356, 7.573413, -0.0], [-1.215007, 3.408036, 18.323157]], "positions": [[-0.071308, 6.622977, 14.481164], [2.400143, 10.134631, 14.23582], [1.165683, 8.470798, 15.61734], [-0.070311, 4.372035, 15.399248], [2.402095, 10.296046, 16.721732], [1.16606, 6.199172, 16.549107], [-0.068477, 4.54036, 17.865821], [-0.068237, 8.03134, 17.679883], [2.383431, 2.960263, 0.669732], [2.383671, 6.451243, 0.483794], [1.149134, 4.792431, 1.800508], [-0.086902, 0.695556, 1.627882], [2.385504, 6.619567, 2.950367], [1.149511, 2.520805, 2.732275], [-0.084949, 0.856972, 4.113794], [2.386501, 4.368625, 3.86845], [3.635179, 8.303129, 13.210129], [1.162331, 4.779273, 13.293184], [-0.075213, 2.949952, 12.064503], [-0.074289, 6.498415, 12.054003], [1.15883, 4.775444, 10.830948], [1.159183, 8.288173, 10.879035], [2.392717, 6.615387, 9.615849], [1.15929, 2.550564, 9.904503], [1.155904, 8.441039, 8.445111], [-0.077523, 4.376215, 8.733765], [1.156011, 2.70343, 7.470579], [1.156364, 6.216159, 7.518666], [2.389483, 4.493188, 6.295611], [2.390407, 8.041651, 6.285111], [1.152863, 6.21233, 5.05643], [1.151215, 2.688474, 5.139485], [2.399892, 6.622977, 14.481164], [4.871343, 10.134631, 14.23582], [3.636883, 8.470798, 15.61734], [2.400889, 4.372035, 15.399248], [4.873295, 10.296046, 16.721732], [3.63726, 6.199172, 16.549107], [2.402723, 4.54036, 17.865821], [2.402963, 8.03134, 17.679883], [4.854631, 2.960263, 0.669732], [4.854871, 6.451243, 0.483794], [3.620334, 4.792431, 1.800508], [2.384298, 0.695556, 1.627882], [4.856704, 6.619567, 2.950367], [3.620711, 2.520805, 2.732275], [2.386251, 0.856972, 4.113794], [4.857701, 4.368625, 3.86845], [-1.307221, 8.303129, 13.210129], [3.633531, 4.779273, 13.293184], [2.395987, 2.949952, 12.064503], [2.396911, 6.498415, 12.054003], [3.63003, 4.775444, 10.830948], [3.630383, 8.288173, 10.879035], [4.863917, 6.615387, 9.615849], [3.63049, 2.550564, 9.904503], [3.627104, 8.441039, 8.445111], [2.393677, 4.376215, 8.733765], [3.627211, 2.70343, 7.470579], [3.627564, 6.216159, 7.518666], [4.860683, 4.493188, 6.295611], [4.861607, 8.041651, 6.285111], [3.624063, 6.21233, 5.05643], [3.622415, 2.688474, 5.139485], [4.871092, 6.622977, 14.481164], [-0.071057, 10.134631, 14.23582], [-1.305517, 8.470798, 15.61734], [4.872089, 4.372035, 15.399248], [-0.069105, 10.296046, 16.721732], [-1.30514, 6.199172, 16.549107], [4.873923, 4.54036, 17.865821], [4.874163, 8.03134, 17.679883], [-0.087769, 2.960263, 0.669732], [-0.087529, 6.451243, 0.483794], [6.091534, 4.792431, 1.800508], [4.855498, 0.695556, 1.627882], [-0.085696, 6.619567, 2.950367], [6.091911, 2.520805, 2.732275], [4.857451, 0.856972, 4.113794], [-0.084699, 4.368625, 3.86845], [1.163979, 8.303129, 13.210129], [6.104731, 4.779273, 13.293184], [4.867187, 2.949952, 12.064503], [4.868111, 6.498415, 12.054003], [6.10123, 4.775444, 10.830948], [-1.312017, 8.288173, 10.879035], [-0.078483, 6.615387, 9.615849], [6.10169, 2.550564, 9.904503], [-1.315296, 8.441039, 8.445111], [4.864877, 4.376215, 8.733765], [6.098411, 2.70343, 7.470579], [6.098764, 6.216159, 7.518666], [-0.081717, 4.493188, 6.295611], [-0.080793, 8.041651, 6.285111], [6.095263, 6.21233, 5.05643], [6.093615, 2.688474, 5.139485]]}, "relaxed_by_dft_angstrom": {"symbols": ["Co", "Co", "Co", "Co", "Co", "Co", "Co", "Co", "Co", "Co", "Co", "Co", "Co", "Co", "Co", "Co", "Co", "Co", "Co", "Co", "Co", "Co", "Co", "Co", "Co", "Co", "Co", "Co", "Co", "Co", "Co", "Co", "Co", "Co", "Co", "Co", "Co", "Co", "Co", "Co", "Co", "Co", "Co", "Co", "Co", "Co", "Co", "Co", "Co", "Co", "Co", "Co", "Co", "Co", "Co", "Co", "Co", "Co", "Co", "Co", "Co", "Co", "Co", "Co", "Co", "Co", "Co", "Co", "Co", "Co", "Co", "Co", "Co", "Co", "Co", "Co", "Co", "Co", "Co", "Co", "Co", "Co", "Co", "Co", "Co", "Co", "Co", "Co", "Co", "Co", "Co", "Co", "Co", "Co", "Co", "Co"], "cell": [[7.4136, 0.0, 0.0], [-1.2356, 7.573413, 0.0], [-1.215007, 3.408036, 18.323157]], "positions": [[-0.06932, 6.64885, 14.47396], [2.400984, 10.188951, 14.239893], [1.166637, 8.493924, 15.610114], [-0.069882, 4.396785, 15.414468], [2.402877, 10.306472, 16.720107], [1.166482, 6.215333, 16.553379], [-0.067511, 4.54457, 17.866509], [-0.068581, 8.035026, 17.674411], [2.383775, 2.956576, 0.675203], [2.382705, 6.447033, 0.483105], [1.148712, 4.776269, 1.796236], [-0.087683, 0.68513, 1.629508], [2.385076, 6.594818, 2.935146], [1.148557, 2.497679, 2.739501], [-0.08579, 0.802652, 4.109722], [2.384514, 4.342753, 3.875654], [3.637808, 8.35349, 13.205769], [1.164238, 4.825351, 13.292336], [-0.073833, 2.960245, 12.063854], [-0.073758, 6.544958, 12.053278], [1.159217, 4.806254, 10.841246], [1.15712, 8.32475, 10.874947], [2.392562, 6.612077, 9.636264], [1.158405, 2.586865, 9.895426], [1.156789, 8.404738, 8.454189], [-0.077368, 4.379525, 8.713351], [1.158074, 2.666853, 7.474667], [1.155977, 6.185349, 7.508368], [2.388952, 4.446644, 6.296336], [2.389027, 8.031358, 6.285761], [1.150956, 6.166251, 5.057279], [1.148586, 2.638112, 5.143846], [2.40188, 6.64885, 14.47396], [4.872184, 10.188951, 14.239893], [3.637837, 8.493924, 15.610114], [2.401318, 4.396785, 15.414468], [4.874077, 10.306472, 16.720107], [3.637682, 6.215333, 16.553379], [2.403689, 4.54457, 17.866509], [2.402619, 8.035026, 17.674411], [4.854975, 2.956576, 0.675203], [4.853905, 6.447033, 0.483105], [3.619912, 4.776269, 1.796236], [2.383517, 0.68513, 1.629508], [4.856276, 6.594818, 2.935146], [3.619757, 2.497679, 2.739501], [2.38541, 0.802652, 4.109722], [4.855714, 4.342753, 3.875654], [-1.304592, 8.35349, 13.205769], [3.635438, 4.825351, 13.292336], [2.397367, 2.960245, 12.063854], [2.397442, 6.544958, 12.053278], [3.630417, 4.806254, 10.841246], [3.62832, 8.32475, 10.874947], [4.863762, 6.612077, 9.636264], [3.629605, 2.586865, 9.895426], [3.627989, 8.404738, 8.454189], [2.393832, 4.379525, 8.713351], [3.629274, 2.666853, 7.474667], [3.627177, 6.185349, 7.508368], [4.860152, 4.446644, 6.296336], [4.860227, 8.031358, 6.285761], [3.622156, 6.166251, 5.057279], [3.619786, 2.638112, 5.143846], [4.87308, 6.64885, 14.47396], [-0.070216, 10.188951, 14.239893], [-1.304563, 8.493924, 15.610114], [4.872518, 4.396785, 15.414468], [-0.068323, 10.306472, 16.720107], [-1.304718, 6.215333, 16.553379], [4.874889, 4.54457, 17.866509], [4.873819, 8.035026, 17.674411], [-0.087425, 2.956576, 0.675203], [-0.088495, 6.447033, 0.483105], [6.091112, 4.776269, 1.796236], [4.854717, 0.68513, 1.629508], [-0.086124, 6.594818, 2.935146], [6.090957, 2.497679, 2.739501], [4.85661, 0.802652, 4.109722], [-0.086686, 4.342753, 3.875654], [1.166608, 8.35349, 13.205769], [6.106638, 4.825351, 13.292336], [4.868567, 2.960245, 12.063854], [4.868642, 6.544958, 12.053278], [6.101617, 4.806254, 10.841246], [-1.31408, 8.32475, 10.874947], [-0.078638, 6.612077, 9.636264], [6.100805, 2.586865, 9.895426], [-1.314411, 8.404738, 8.454189], [4.865032, 4.379525, 8.713351], [6.100474, 2.666853, 7.474667], [6.098377, 6.185349, 7.508368], [-0.082248, 4.446644, 6.296336], [-0.082173, 8.031358, 6.285761], [6.093356, 6.166251, 5.057279], [6.090986, 2.638112, 5.143846]]}}, {"cell": "(10-13) twin boundary with one Ni", "site": "in place of one Co, 0.0 Å from site 5, with like sites only 2.47 Å apart, 12 neighbours at 2.42–2.47 Å and the next at 3.46, +0.7 µB", "energy_from_the_grain_eV": 0.026, "dft_version": "0.2.0", "k_mesh": [5, 4, 2], "energy_eV": -493337.9616842419, "stress_GPa": [[1.3127, -0.0492, 0.0265], [-0.0492, -0.2232, 0.5918], [0.0265, 0.5918, -1.2752]], "total_site_moment_bohr_magnetons": 181.84, "start_made_by": "relaxation in the learned potential PET-OMat", "start_angstrom": {"symbols": ["Co", "Co", "Co", "Co", "Co", "Co", "Co", "Co", "Co", "Co", "Co", "Co", "Co", "Co", "Co", "Co", "Co", "Co", "Co", "Co", "Co", "Co", "Co", "Co", "Co", "Co", "Co", "Co", "Co", "Co", "Co", "Co", "Co", "Co", "Co", "Co", "Co", "Co", "Co", "Co", "Co", "Co", "Co", "Co", "Co", "Co", "Co", "Co", "Co", "Co", "Co", "Co", "Co", "Co", "Co", "Co", "Co", "Co", "Co", "Co", "Co", "Co", "Co", "Co", "Co", "Co", "Co", "Co", "Co", "Co", "Co", "Co", "Co", "Co", "Co", "Co", "Co", "Co", "Co", "Co", "Co", "Co", "Co", "Ni", "Co", "Co", "Co", "Co", "Co", "Co", "Co", "Co", "Co", "Co", "Co", "Co"], "cell": [[7.4136, 0.0, 0.0], [-1.2356, 7.573413, 0.0], [-1.215007, 3.408036, 18.323157]], "positions": [[-0.064984, 6.653996, 14.478499], [2.40333, 10.192794, 14.242681], [1.168531, 8.497536, 15.614859], [-0.06803, 4.400678, 15.417267], [2.404091, 10.310087, 16.724273], [1.169085, 6.218624, 16.557696], [-0.066175, 4.548633, 17.870956], [-0.06694, 8.039276, 17.67867], [2.384253, 2.961102, 0.679575], [2.383309, 6.451376, 0.487605], [1.148153, 4.780711, 1.80104], [-0.087068, 0.689508, 1.63406], [2.384877, 6.599191, 2.939979], [1.14879, 2.502208, 2.744185], [-0.086944, 0.806647, 4.114906], [2.383023, 4.347336, 3.880976], [3.642167, 8.359505, 13.209323], [1.16673, 4.829366, 13.298397], [-0.072498, 2.96712, 12.068953], [-0.071519, 6.544918, 12.057934], [1.161047, 4.810109, 10.845729], [1.154679, 8.326975, 10.879854], [2.391912, 6.616621, 9.641436], [1.159463, 2.588793, 9.901755], [1.158761, 8.407271, 8.459267], [-0.075351, 4.38316, 8.720502], [1.161542, 2.671182, 7.480663], [1.156646, 6.188447, 7.513657], [2.388655, 4.450457, 6.301311], [2.388825, 8.035008, 6.290735], [1.150458, 6.170213, 5.062751], [1.144239, 2.641899, 5.149144], [2.40462, 6.654493, 14.478602], [4.875635, 10.194448, 14.243096], [3.639665, 8.498232, 15.614036], [2.404189, 4.401613, 15.417886], [4.875976, 10.310366, 16.724761], [3.640726, 6.220287, 16.556445], [2.405258, 4.548723, 17.87121], [2.404334, 8.039065, 17.678897], [4.855563, 2.961193, 0.679562], [4.854569, 6.451667, 0.487608], [3.619489, 4.780607, 1.800949], [2.384141, 0.68944, 1.633967], [4.856064, 6.599065, 2.940121], [3.620087, 2.502056, 2.744112], [2.384225, 0.806681, 4.114578], [4.854251, 4.347224, 3.880782], [-1.299508, 8.358269, 13.209454], [3.636341, 4.825882, 13.29977], [2.398868, 2.9635, 12.068766], [2.398566, 6.54512, 12.058217], [3.630558, 4.80632, 10.84405], [3.625484, 8.330818, 10.880543], [4.863738, 6.615281, 9.637788], [3.629622, 2.590176, 9.902425], [3.629605, 8.408236, 8.459365], [2.396676, 4.383608, 8.719488], [3.632559, 2.670351, 7.479914], [3.628219, 6.189658, 7.515213], [4.859949, 4.450633, 6.301168], [4.860078, 8.035826, 6.291479], [3.621723, 6.170468, 5.062929], [3.615268, 2.641852, 5.148876], [4.876323, 6.65246, 14.482069], [-0.066853, 10.191727, 14.243584], [-1.302406, 8.498788, 15.613653], [4.874907, 4.398335, 15.422531], [-0.066827, 10.310997, 16.724269], [-1.302598, 6.220594, 16.555958], [4.87637, 4.54911, 17.870978], [4.875343, 8.039789, 17.678251], [-0.086916, 2.9612, 0.679235], [-0.087769, 6.451348, 0.487785], [6.090645, 4.780534, 1.800892], [4.855439, 0.689417, 1.634246], [-0.08645, 6.599228, 2.940064], [6.091398, 2.502147, 2.744262], [4.855551, 0.806683, 4.11482], [-0.088273, 4.347453, 3.881022], [1.171374, 8.355447, 13.211547], [6.109709, 4.826531, 13.300086], [4.870797, 2.965605, 12.068842], [4.869584, 6.547961, 12.057467], [6.104068, 4.806573, 10.843585], [-1.315808, 8.330444, 10.880621], [-0.077614, 6.616524, 9.641493], [6.102193, 2.591996, 9.901884], [-1.312237, 8.408752, 8.460229], [4.867188, 4.380769, 8.715508], [6.104629, 2.670781, 7.48023], [6.098756, 6.189981, 7.515098], [-0.082659, 4.450036, 6.301724], [-0.082238, 8.035666, 6.29136], [6.092985, 6.170393, 5.063063], [6.08654, 2.641806, 5.149229]]}, "relaxed_by_dft_angstrom": {"symbols": ["Co", "Co", "Co", "Co", "Co", "Co", "Co", "Co", "Co", "Co", "Co", "Co", "Co", "Co", "Co", "Co", "Co", "Co", "Co", "Co", "Co", "Co", "Co", "Co", "Co", "Co", "Co", "Co", "Co", "Co", "Co", "Co", "Co", "Co", "Co", "Co", "Co", "Co", "Co", "Co", "Co", "Co", "Co", "Co", "Co", "Co", "Co", "Co", "Co", "Co", "Co", "Co", "Co", "Co", "Co", "Co", "Co", "Co", "Co", "Co", "Co", "Co", "Co", "Co", "Co", "Co", "Co", "Co", "Co", "Co", "Co", "Co", "Co", "Co", "Co", "Co", "Co", "Co", "Co", "Co", "Co", "Co", "Co", "Ni", "Co", "Co", "Co", "Co", "Co", "Co", "Co", "Co", "Co", "Co", "Co", "Co"], "cell": [[7.4136, 0.0, 0.0], [-1.2356, 7.573413, 0.0], [-1.215007, 3.408036, 18.323157]], "positions": [[-0.060646, 6.65183, 14.482597], [2.401889, 10.191428, 14.239889], [1.168442, 8.496734, 15.610549], [-0.070243, 4.40274, 15.412102], [2.402995, 10.308553, 16.724496], [1.167598, 6.213856, 16.566325], [-0.06748, 4.548594, 17.868775], [-0.067462, 8.041289, 17.676113], [2.383756, 2.961551, 0.681008], [2.382672, 6.45172, 0.489046], [1.148487, 4.781487, 1.799647], [-0.087127, 0.690159, 1.637074], [2.385047, 6.601786, 2.936413], [1.148464, 2.505636, 2.746026], [-0.086813, 0.810785, 4.114537], [2.383328, 4.35243, 3.880924], [3.652094, 8.342404, 13.215078], [1.165907, 4.825523, 13.296074], [-0.069216, 2.957172, 12.068515], [-0.084864, 6.543884, 12.058898], [1.160138, 4.805831, 10.849231], [1.156247, 8.322698, 10.879978], [2.389011, 6.613927, 9.638692], [1.160137, 2.587315, 9.901003], [1.16004, 8.409972, 8.463003], [-0.075939, 4.390677, 8.727754], [1.162702, 2.677314, 7.485222], [1.157, 6.194516, 7.505436], [2.389976, 4.455389, 6.302587], [2.389267, 8.040887, 6.291747], [1.150084, 6.176988, 5.064381], [1.144621, 2.648481, 5.148606], [2.397463, 6.649632, 14.483134], [4.873166, 10.193097, 14.237199], [3.637408, 8.495516, 15.61514], [2.404634, 4.402079, 15.412376], [4.876822, 10.307815, 16.723492], [3.639757, 6.221162, 16.551096], [2.405614, 4.549005, 17.869329], [2.403923, 8.038756, 17.678492], [4.855103, 2.961364, 0.67763], [4.854436, 6.454856, 0.48376], [3.620029, 4.781703, 1.799681], [2.383767, 0.69154, 1.634904], [4.856436, 6.601178, 2.937606], [3.620583, 2.505877, 2.744857], [2.384218, 0.810735, 4.114441], [4.854585, 4.353311, 3.879305], [-1.312612, 8.347056, 13.212177], [3.63737, 4.822225, 13.2963], [2.397397, 2.956894, 12.06876], [2.411302, 6.540841, 12.059386], [3.631449, 4.801736, 10.850577], [3.636552, 8.316226, 10.875176], [4.865431, 6.607513, 9.643131], [3.628568, 2.589759, 9.904772], [3.631256, 8.410296, 8.458511], [2.396984, 4.390373, 8.727418], [3.633271, 2.673005, 7.480725], [3.62852, 6.197497, 7.516283], [4.860269, 4.456273, 6.299284], [4.860356, 8.042338, 6.290667], [3.621393, 6.178014, 5.066387], [3.616148, 2.64872, 5.147097], [4.875694, 6.64378, 14.478351], [-0.065342, 10.188344, 14.245052], [-1.301745, 8.496422, 15.612284], [4.874092, 4.390179, 15.432451], [-0.067398, 10.312798, 16.720968], [-1.303385, 6.221341, 16.551282], [4.876125, 4.549397, 17.871222], [4.875039, 8.039266, 17.679543], [-0.086455, 2.961791, 0.677591], [-0.087593, 6.451873, 0.489199], [6.091097, 4.781591, 1.799656], [4.85479, 0.689914, 1.637199], [-0.086269, 6.602001, 2.936377], [6.091386, 2.506438, 2.743173], [4.855415, 0.810631, 4.114187], [-0.087938, 4.352656, 3.88119], [1.171014, 8.350051, 13.209719], [6.109776, 4.822434, 13.295129], [4.870236, 2.940285, 12.067437], [4.870507, 6.541727, 12.060349], [6.104408, 4.801993, 10.850349], [-1.325609, 8.321157, 10.875346], [-0.072966, 6.615259, 9.639657], [6.099635, 2.595163, 9.906682], [-1.310914, 8.410468, 8.460857], [4.866772, 4.377209, 8.707612], [6.108063, 2.674027, 7.480644], [6.099951, 6.197208, 7.516276], [-0.08217, 4.454983, 6.302972], [-0.082387, 8.043348, 6.293777], [6.09246, 6.178169, 5.066669], [6.086748, 2.649129, 5.146258]]}}, {"cell": "(10-13) twin boundary with one Ni", "site": "in place of one Co, 0.0 Å from site 4, with like sites only 2.47 Å apart, 12 neighbours at 2.47–2.53 Å and the next at 3.51, +0.8 µB", "energy_from_the_grain_eV": 0.061, "dft_version": "0.2.0", "k_mesh": [5, 4, 2], "energy_eV": -493337.9273405224, "stress_GPa": [[1.3202, -0.0577, 0.0184], [-0.0577, -0.2194, 0.6234], [0.0184, 0.6234, -1.4975]], "total_site_moment_bohr_magnetons": 181.87, "start_made_by": "relaxation in the learned potential PET-OMat", "start_angstrom": {"symbols": ["Co", "Co", "Co", "Co", "Co", "Co", "Co", "Co", "Co", "Co", "Co", "Co", "Co", "Co", "Co", "Co", "Co", "Co", "Co", "Co", "Co", "Co", "Co", "Co", "Co", "Co", "Co", "Co", "Co", "Ni", "Co", "Co", "Co", "Co", "Co", "Co", "Co", "Co", "Co", "Co", "Co", "Co", "Co", "Co", "Co", "Co", "Co", "Co", "Co", "Co", "Co", "Co", "Co", "Co", "Co", "Co", "Co", "Co", "Co", "Co", "Co", "Co", "Co", "Co", "Co", "Co", "Co", "Co", "Co", "Co", "Co", "Co", "Co", "Co", "Co", "Co", "Co", "Co", "Co", "Co", "Co", "Co", "Co", "Co", "Co", "Co", "Co", "Co", "Co", "Co", "Co", "Co", "Co", "Co", "Co", "Co"], "cell": [[7.4136, 0.0, 0.0], [-1.2356, 7.573413, 0.0], [-1.215007, 3.408036, 18.323157]], "positions": [[-0.064949, 6.652607, 14.47894], [2.404616, 10.192239, 14.245022], [1.168921, 8.497956, 15.615073], [-0.067162, 4.400383, 15.419682], [2.404922, 10.310437, 16.724636], [1.169551, 6.219102, 16.557996], [-0.065657, 4.548124, 17.871885], [-0.066509, 8.038821, 17.679166], [2.384115, 2.960795, 0.679499], [2.383571, 6.451428, 0.487506], [1.148663, 4.780595, 1.801157], [-0.086908, 0.688451, 1.634644], [2.38478, 6.59829, 2.938066], [1.149331, 2.50126, 2.74512], [-0.086941, 0.806538, 4.11374], [2.383367, 4.34741, 3.882857], [3.644568, 8.357316, 13.210142], [1.166883, 4.828839, 13.297536], [-0.072084, 2.963293, 12.068417], [-0.071995, 6.548266, 12.058099], [1.160962, 4.810001, 10.846212], [1.154278, 8.328035, 10.879153], [2.391755, 6.614625, 9.642259], [1.158385, 2.589362, 9.899278], [1.156959, 8.410209, 8.462576], [-0.075536, 4.383132, 8.719623], [1.159842, 2.671739, 7.479288], [1.151366, 6.192987, 7.51272], [2.38802, 4.451849, 6.301317], [2.388407, 8.031216, 6.289962], [1.145585, 6.172903, 5.061988], [1.143304, 2.642819, 5.149121], [2.406261, 6.653118, 14.478936], [4.875777, 10.19243, 14.244764], [3.640257, 8.497707, 15.614649], [2.404158, 4.400641, 15.419333], [4.875937, 10.310184, 16.725057], [3.64088, 6.218916, 16.558214], [2.405523, 4.548605, 17.871315], [2.404712, 8.038978, 17.679094], [4.856194, 2.960667, 0.679626], [4.855016, 6.451218, 0.487659], [3.619422, 4.781238, 1.801166], [2.384174, 0.688755, 1.635849], [4.855736, 6.597987, 2.940082], [3.620063, 2.505023, 2.740097], [2.384024, 0.807922, 4.112418], [4.85388, 4.345613, 3.881948], [-1.297981, 8.356808, 13.211102], [3.638102, 4.828831, 13.29748], [2.398845, 2.96419, 12.068531], [2.398757, 6.548821, 12.058508], [3.631382, 4.8114, 10.845902], [3.624066, 8.327415, 10.878339], [4.862832, 6.614614, 9.640919], [3.629331, 2.593459, 9.904075], [3.630103, 8.410384, 8.462325], [2.396386, 4.382911, 8.715669], [3.631776, 2.669519, 7.482174], [3.631187, 6.192971, 7.51311], [4.858017, 4.450495, 6.301432], [4.865038, 8.035191, 6.29077], [3.625829, 6.173048, 5.061744], [3.614582, 2.643589, 5.143202], [4.877382, 6.652991, 14.479028], [-0.066643, 10.192588, 14.244995], [-1.302137, 8.497862, 15.615147], [4.87553, 4.400696, 15.419028], [-0.066433, 10.310383, 16.725049], [-1.301541, 6.218951, 16.558307], [4.876686, 4.548215, 17.87143], [4.875783, 8.038817, 17.678971], [-0.086618, 2.960621, 0.680152], [-0.087582, 6.450661, 0.488009], [6.090606, 4.780129, 1.801333], [4.855956, 0.688754, 1.635903], [-0.086274, 6.598242, 2.939778], [6.091577, 2.499994, 2.74494], [4.855486, 0.808601, 4.112106], [-0.088088, 4.346705, 3.879514], [1.17262, 8.356898, 13.211185], [6.109521, 4.828634, 13.29745], [4.870188, 2.963807, 12.068542], [4.870452, 6.548258, 12.058468], [6.102684, 4.809802, 10.845934], [-1.317892, 8.32696, 10.880191], [-0.078982, 6.615252, 9.641514], [6.100972, 2.588345, 9.900216], [-1.313141, 8.408408, 8.460311], [4.866007, 4.381195, 8.717024], [6.104938, 2.672008, 7.480103], [6.09832, 6.187363, 7.513859], [-0.081721, 4.449584, 6.301292], [-0.088017, 8.03574, 6.290635], [6.092551, 6.168189, 5.061994], [6.08788, 2.642649, 5.149705]]}, "relaxed_by_dft_angstrom": {"symbols": ["Co", "Co", "Co", "Co", "Co", "Co", "Co", "Co", "Co", "Co", "Co", "Co", "Co", "Co", "Co", "Co", "Co", "Co", "Co", "Co", "Co", "Co", "Co", "Co", "Co", "Co", "Co", "Co", "Co", "Ni", "Co", "Co", "Co", "Co", "Co", "Co", "Co", "Co", "Co", "Co", "Co", "Co", "Co", "Co", "Co", "Co", "Co", "Co", "Co", "Co", "Co", "Co", "Co", "Co", "Co", "Co", "Co", "Co", "Co", "Co", "Co", "Co", "Co", "Co", "Co", "Co", "Co", "Co", "Co", "Co", "Co", "Co", "Co", "Co", "Co", "Co", "Co", "Co", "Co", "Co", "Co", "Co", "Co", "Co", "Co", "Co", "Co", "Co", "Co", "Co", "Co", "Co", "Co", "Co", "Co", "Co"], "cell": [[7.4136, 0.0, 0.0], [-1.2356, 7.573413, 0.0], [-1.215007, 3.408036, 18.323157]], "positions": [[-0.065969, 6.647425, 14.477624], [2.404153, 10.188434, 14.248214], [1.168425, 8.495539, 15.611794], [-0.06838, 4.397564, 15.425378], [2.405047, 10.309637, 16.719585], [1.16856, 6.216851, 16.56101], [-0.065435, 4.548993, 17.868712], [-0.067885, 8.037575, 17.680419], [2.383423, 2.96436, 0.675546], [2.383261, 6.451782, 0.485445], [1.149918, 4.781523, 1.797499], [-0.08725, 0.688793, 1.637302], [2.385269, 6.603065, 2.920718], [1.15184, 2.503479, 2.748003], [-0.086596, 0.816154, 4.109839], [2.384024, 4.353379, 3.885689], [3.643809, 8.348086, 13.213639], [1.166753, 4.819197, 13.29458], [-0.071832, 2.95252, 12.066295], [-0.072546, 6.541831, 12.057855], [1.160582, 4.800043, 10.853243], [1.154378, 8.319435, 10.874137], [2.392159, 6.613776, 9.656469], [1.158883, 2.588182, 9.895407], [1.15505, 8.409454, 8.458468], [-0.078311, 4.385961, 8.720314], [1.157454, 2.679696, 7.482109], [1.15497, 6.20774, 7.501314], [2.389801, 4.448643, 6.299933], [2.388495, 8.016002, 6.291124], [1.149614, 6.189924, 5.071731], [1.140611, 2.655134, 5.144375], [2.405531, 6.646687, 14.479371], [4.875061, 10.188446, 14.24835], [3.639791, 8.495944, 15.610451], [2.403357, 4.396693, 15.426933], [4.876242, 10.309376, 16.723128], [3.639544, 6.217139, 16.561176], [2.405375, 4.548318, 17.87223], [2.404928, 8.034628, 17.684405], [4.857088, 2.963612, 0.676428], [4.854233, 6.451349, 0.490446], [3.619996, 4.782319, 1.797645], [2.384513, 0.68762, 1.645498], [4.856626, 6.599458, 2.936814], [3.619053, 2.511977, 2.737283], [2.385021, 0.810205, 4.119447], [4.855719, 4.346194, 3.881185], [-1.299018, 8.348492, 13.214248], [3.639052, 4.81835, 13.292958], [2.39819, 2.953116, 12.068555], [2.398292, 6.541569, 12.065194], [3.63067, 4.801172, 10.853548], [3.622527, 8.317722, 10.871874], [4.86399, 6.606683, 9.640672], [3.626476, 2.595349, 9.905339], [3.635592, 8.408464, 8.457109], [2.395888, 4.38859, 8.711309], [3.634544, 2.667508, 7.479449], [3.62939, 6.208816, 7.500055], [4.858123, 4.462218, 6.299721], [4.858872, 8.048682, 6.288867], [3.622941, 6.191006, 5.072085], [3.619161, 2.645213, 5.144182], [4.876421, 6.646864, 14.4782], [-0.066655, 10.188, 14.24751], [-1.302961, 8.495788, 15.610684], [4.874769, 4.397186, 15.426033], [-0.067136, 10.310272, 16.719514], [-1.302568, 6.216122, 16.563726], [4.875861, 4.549197, 17.868428], [4.875776, 8.038116, 17.680498], [-0.087187, 2.962069, 0.679529], [-0.086915, 6.449865, 0.492995], [6.090792, 4.78368, 1.795379], [4.854861, 0.686069, 1.646073], [-0.085378, 6.60182, 2.93685], [6.089777, 2.503431, 2.748133], [4.856454, 0.810522, 4.118368], [-0.089399, 4.351159, 3.876075], [1.17215, 8.348051, 13.214684], [6.109837, 4.82014, 13.293272], [4.872355, 2.952116, 12.068778], [4.869734, 6.543498, 12.059048], [6.101742, 4.800193, 10.853185], [-1.318457, 8.321132, 10.876063], [-0.078899, 6.609841, 9.641427], [6.097143, 2.587446, 9.895973], [-1.312172, 8.413262, 8.463228], [4.866356, 4.379387, 8.71507], [6.108816, 2.679538, 7.479344], [6.097599, 6.200222, 7.508528], [-0.079172, 4.466192, 6.300174], [-0.081552, 8.050072, 6.290244], [6.091655, 6.181865, 5.06636], [6.092054, 2.654767, 5.147185]]}}, {"cell": "(10-13) twin boundary with one Ni", "site": "in place of one Co, 0.0 Å from site 1, with like sites only 2.33 Å apart, 11 neighbours at 2.34–2.50 Å and the next at 3.40, +0.8 µB", "energy_from_the_grain_eV": 0.089, "dft_version": "0.2.0", "k_mesh": [5, 4, 2], "energy_eV": -493337.8991158971, "stress_GPa": [[1.3751, -0.046, 0.0189], [-0.046, -0.1971, 0.6298], [0.0189, 0.6298, -1.3612]], "total_site_moment_bohr_magnetons": 181.83, "start_made_by": "relaxation in the learned potential PET-OMat", "start_angstrom": {"symbols": ["Co", "Co", "Co", "Co", "Co", "Co", "Co", "Co", "Co", "Co", "Co", "Co", "Co", "Co", "Co", "Co", "Co", "Co", "Co", "Co", "Co", "Co", "Co", "Co", "Co", "Co", "Co", "Co", "Co", "Co", "Co", "Co", "Co", "Co", "Co", "Co", "Co", "Co", "Co", "Co", "Co", "Co", "Co", "Co", "Co", "Co", "Co", "Co", "Co", "Co", "Co", "Co", "Co", "Co", "Co", "Co", "Co", "Co", "Co", "Co", "Co", "Co", "Co", "Co", "Co", "Co", "Co", "Co", "Co", "Co", "Co", "Co", "Co", "Co", "Co", "Co", "Co", "Co", "Co", "Co", "Co", "Co", "Co", "Co", "Co", "Co", "Co", "Co", "Co", "Co", "Ni", "Co", "Co", "Co", "Co", "Co"], "cell": [[7.4136, 0.0, 0.0], [-1.2356, 7.573413, 0.0], [-1.215007, 3.408036, 18.323157]], "positions": [[-0.064862, 6.65286, 14.478766], [2.40464, 10.192239, 14.244773], [1.169076, 8.498271, 15.614719], [-0.067067, 4.400429, 15.419686], [2.405133, 10.31064, 16.724698], [1.169698, 6.219474, 16.557931], [-0.065364, 4.548735, 17.871543], [-0.066093, 8.03918, 17.678862], [2.385021, 2.961051, 0.679977], [2.383966, 6.451624, 0.487823], [1.149158, 4.781194, 1.800351], [-0.086339, 0.689827, 1.633837], [2.385772, 6.599349, 2.940467], [1.149693, 2.502608, 2.744753], [-0.085463, 0.807878, 4.113506], [2.38426, 4.348232, 3.880355], [3.644195, 8.357137, 13.20958], [1.166693, 4.828823, 13.297743], [-0.072608, 2.963138, 12.066747], [-0.072235, 6.547973, 12.057909], [1.159788, 4.808605, 10.845027], [1.152589, 8.328855, 10.880113], [2.390402, 6.61539, 9.639946], [1.15846, 2.588669, 9.900735], [1.157508, 8.406157, 8.458486], [-0.078209, 4.385171, 8.720472], [1.162615, 2.670213, 7.480438], [1.155001, 6.188943, 7.511671], [2.388573, 4.449871, 6.298978], [2.38718, 8.034811, 6.289256], [1.150824, 6.168828, 5.062977], [1.145477, 2.64127, 5.149444], [2.406287, 6.653205, 14.478494], [4.875616, 10.192208, 14.244651], [3.640377, 8.497954, 15.614527], [2.404175, 4.400772, 15.419149], [4.8761, 10.310497, 16.725119], [3.640942, 6.21931, 16.558142], [2.405727, 4.548826, 17.871204], [2.404846, 8.039441, 17.67879], [4.855774, 2.961755, 0.679596], [4.855365, 6.451943, 0.488078], [3.620093, 4.781023, 1.800167], [2.384819, 0.689475, 1.634713], [4.85655, 6.600114, 2.941016], [3.620517, 2.502423, 2.744823], [2.384905, 0.806351, 4.115331], [4.853722, 4.349049, 3.88084], [-1.298245, 8.356434, 13.210965], [3.637858, 4.828843, 13.297411], [2.398521, 2.964835, 12.069089], [2.398407, 6.547371, 12.057513], [3.630868, 4.81009, 10.844185], [3.623454, 8.326731, 10.879302], [4.861719, 6.611376, 9.640542], [3.627634, 2.589266, 9.900988], [3.629904, 8.405514, 8.461112], [2.3945, 4.382201, 8.717786], [3.62793, 2.670445, 7.480709], [3.626944, 6.190066, 7.513151], [4.86093, 4.445602, 6.302521], [4.859597, 8.041926, 6.293795], [3.623258, 6.172399, 5.065191], [3.617236, 2.640899, 5.14973], [4.877265, 6.653207, 14.478944], [-0.066765, 10.192439, 14.244667], [-1.302061, 8.498069, 15.615049], [4.875396, 4.400756, 15.419033], [-0.066238, 10.310529, 16.725047], [-1.301424, 6.219341, 16.557956], [4.877025, 4.54911, 17.871071], [4.875915, 8.039335, 17.679062], [-0.085906, 2.961845, 0.679422], [-0.087268, 6.451311, 0.488347], [6.091166, 4.78044, 1.80161], [4.855976, 0.68971, 1.633986], [-0.086096, 6.599798, 2.941219], [6.091932, 2.501008, 2.744494], [4.855521, 0.807959, 4.113314], [-0.086133, 4.348834, 3.880158], [1.173027, 8.356696, 13.210546], [6.109338, 4.828434, 13.298297], [4.869545, 2.963696, 12.066701], [4.869737, 6.547756, 12.058692], [6.102249, 4.811194, 10.851081], [-1.317761, 8.326804, 10.880554], [-0.078409, 6.613176, 9.639441], [6.099997, 2.58921, 9.906068], [-1.315582, 8.405369, 8.462657], [4.866459, 4.384645, 8.720572], [6.102047, 2.669885, 7.480579], [6.098129, 6.191912, 7.511577], [-0.084409, 4.445793, 6.300931], [-0.081893, 8.035625, 6.289494], [6.091975, 6.171681, 5.06516], [6.088173, 2.649622, 5.134353]]}, "relaxed_by_dft_angstrom": {"symbols": ["Co", "Co", "Co", "Co", "Co", "Co", "Co", "Co", "Co", "Co", "Co", "Co", "Co", "Co", "Co", "Co", "Co", "Co", "Co", "Co", "Co", "Co", "Co", "Co", "Co", "Co", "Co", "Co", "Co", "Co", "Co", "Co", "Co", "Co", "Co", "Co", "Co", "Co", "Co", "Co", "Co", "Co", "Co", "Co", "Co", "Co", "Co", "Co", "Co", "Co", "Co", "Co", "Co", "Co", "Co", "Co", "Co", "Co", "Co", "Co", "Co", "Co", "Co", "Co", "Co", "Co", "Co", "Co", "Co", "Co", "Co", "Co", "Co", "Co", "Co", "Co", "Co", "Co", "Co", "Co", "Co", "Co", "Co", "Co", "Co", "Co", "Co", "Co", "Co", "Co", "Ni", "Co", "Co", "Co", "Co", "Co"], "cell": [[7.4136, 0.0, 0.0], [-1.2356, 7.573413, 0.0], [-1.215007, 3.408036, 18.323157]], "positions": [[-0.064933, 6.647059, 14.478429], [2.405268, 10.18802, 14.245844], [1.168652, 8.494726, 15.611726], [-0.066987, 4.397457, 15.423774], [2.404789, 10.309228, 16.722436], [1.169187, 6.218153, 16.559316], [-0.0655, 4.548332, 17.870558], [-0.06588, 8.038469, 17.680311], [2.385068, 2.961678, 0.680332], [2.383862, 6.453163, 0.488256], [1.149344, 4.783432, 1.799714], [-0.086438, 0.691519, 1.635884], [2.385867, 6.603053, 2.937743], [1.1487, 2.50594, 2.746606], [-0.084837, 0.814203, 4.111023], [2.385029, 4.357565, 3.878413], [3.644051, 8.350845, 13.209364], [1.167045, 4.820851, 13.293532], [-0.072401, 2.956293, 12.064813], [-0.071829, 6.54518, 12.058455], [1.159382, 4.799454, 10.840251], [1.152138, 8.317014, 10.870539], [2.388395, 6.60905, 9.637657], [1.160512, 2.586859, 9.907345], [1.158768, 8.405126, 8.450655], [-0.079595, 4.383682, 8.720818], [1.146485, 2.672496, 7.482075], [1.155841, 6.194794, 7.508315], [2.389907, 4.450516, 6.295663], [2.386165, 8.039936, 6.28563], [1.150638, 6.17549, 5.063162], [1.147899, 2.651716, 5.146727], [2.406099, 6.648296, 14.477277], [4.87551, 10.189019, 14.244387], [3.640216, 8.49391, 15.613267], [2.403719, 4.39892, 15.42065], [4.87614, 10.309994, 16.721184], [3.639968, 6.21823, 16.559388], [2.40553, 4.548924, 17.869932], [2.404371, 8.039117, 17.679692], [4.855837, 2.962347, 0.678038], [4.855304, 6.451358, 0.490201], [3.62079, 4.783397, 1.798975], [2.384415, 0.690838, 1.636277], [4.856963, 6.60317, 2.938997], [3.621778, 2.506162, 2.746971], [2.385536, 0.809758, 4.112672], [4.853279, 4.354683, 3.882972], [-1.297166, 8.348551, 13.217703], [3.639183, 4.819538, 13.292833], [2.399305, 2.95547, 12.072829], [2.399502, 6.54177, 12.056806], [3.629721, 4.799315, 10.839465], [3.624067, 8.3176, 10.873997], [4.866014, 6.599906, 9.631887], [3.624009, 2.585142, 9.906323], [3.640015, 8.408395, 8.457382], [2.394378, 4.37666, 8.713313], [3.64414, 2.669669, 7.482115], [3.624697, 6.198478, 7.509661], [4.867414, 4.448627, 6.310375], [4.858086, 8.05464, 6.302989], [3.623109, 6.18259, 5.066611], [3.616607, 2.649978, 5.147796], [4.876449, 6.647328, 14.478326], [-0.067213, 10.18877, 14.245978], [-1.302631, 8.49348, 15.615989], [4.874286, 4.397569, 15.423582], [-0.065875, 10.30934, 16.722603], [-1.302237, 6.217922, 16.559366], [4.876904, 4.548456, 17.870332], [4.875501, 8.038503, 17.681552], [-0.086246, 2.962425, 0.67822], [-0.087212, 6.451348, 0.490192], [6.091704, 4.781542, 1.802425], [4.855606, 0.691641, 1.635084], [-0.085934, 6.601945, 2.939099], [6.091775, 2.505419, 2.747887], [4.854931, 0.814744, 4.108379], [-0.08532, 4.354241, 3.882924], [1.173679, 8.35019, 13.209184], [6.109859, 4.821108, 13.295712], [4.870183, 2.956511, 12.063279], [4.868105, 6.543804, 12.058902], [6.102114, 4.810693, 10.863535], [-1.320443, 8.324293, 10.884111], [-0.080011, 6.603129, 9.632446], [6.098519, 2.590956, 9.906241], [-1.323483, 8.416369, 8.464803], [4.866992, 4.38426, 8.719726], [6.101218, 2.68167, 7.486834], [6.100495, 6.219831, 7.512229], [-0.091523, 4.44812, 6.309954], [-0.078374, 8.042602, 6.287307], [6.090751, 6.184195, 5.069344], [6.089043, 2.652827, 5.146403]]}}, {"cell": "clean Σ7(0001) twist boundary", "dft_version": "0.2.0", "k_mesh": [5, 5, 2], "energy_eV": -431046.17620130535, "stress_GPa": [[-1.3442, -0.006, 0.0108], [-0.006, -1.329, -0.0313], [0.0108, -0.0313, -3.2466]], "total_site_moment_bohr_magnetons": 160.09, "start_made_by": "relaxation in the learned potential PET-OMat", "start_angstrom": {"symbols": ["Co", "Co", "Co", "Co", "Co", "Co", "Co", "Co", "Co", "Co", "Co", "Co", "Co", "Co", "Co", "Co", "Co", "Co", "Co", "Co", "Co", "Co", "Co", "Co", "Co", "Co", "Co", "Co", "Co", "Co", "Co", "Co", "Co", "Co", "Co", "Co", "Co", "Co", "Co", "Co", "Co", "Co", "Co", "Co", "Co", "Co", "Co", "Co", "Co", "Co", "Co", "Co", "Co", "Co", "Co", "Co", "Co", "Co", "Co", "Co", "Co", "Co", "Co", "Co", "Co", "Co", "Co", "Co", "Co", "Co", "Co", "Co", "Co", "Co", "Co", "Co", "Co", "Co", "Co", "Co", "Co", "Co", "Co", "Co"], "cell": [[6.178, 2.140122, 0.0], [1.2356, 6.420366, 0.0], [1.2356, -3.56687, 24.167073]], "positions": [[3.109958, 3.232717, 21.205928], [8.099019, 4.728176, 19.216501], [3.102737, -1.06841, 21.168282], [1.842533, -1.735277, 19.167559], [4.30839, 1.082923, 21.205928], [3.066512, 0.329176, 19.167559], [5.570951, 3.195693, 21.205928], [4.329766, 2.503778, 19.193029], [5.565366, -1.063092, 21.180393], [5.607125, 4.547676, 19.216501], [6.792076, 1.072266, 21.168282], [5.461155, 0.375604, 19.216501], [8.036886, 3.227232, 21.168282], [6.844653, 2.497068, 19.167559], [0.62075, 0.366037, 1.018913], [8.038783, 4.641519, 23.182431], [1.853599, 2.504658, 1.017459], [1.856845, -1.771724, 23.183884], [3.093213, 4.64079, 1.018913], [3.09092, 0.359794, 23.183884], [4.332936, 6.784751, 1.018913], [4.329766, 2.503778, 23.198662], [4.329766, 2.503778, 1.002681], [4.326596, -1.777195, 23.182431], [5.568612, 4.647761, 1.017459], [5.56632, 0.366766, 23.182431], [6.802687, 6.77928, 1.017459], [6.805933, 2.502897, 23.183884], [0.560513, 0.27938, 4.984842], [5.549575, 1.774838, 2.995415], [1.814879, 2.510487, 5.033784], [0.622646, 1.780323, 3.033061], [3.198378, 4.631952, 4.984842], [1.867456, 3.935289, 3.033061], [3.052408, 0.459879, 4.984842], [3.094166, 6.070648, 3.02095], [4.329766, 2.503778, 5.008314], [3.088582, 1.811862, 2.995415], [5.593021, 4.678379, 5.033784], [4.351142, 3.924633, 2.995415], [6.816999, 6.742833, 5.033784], [5.556796, 6.075965, 3.033061], [1.35106, -1.677017, 15.078952], [6.196111, 0.234161, 17.068379], [4.862754, 3.838095, 15.116598], [3.460077, 3.582513, 17.117321], [7.140845, 2.893567, 15.078952], [5.698824, 2.717583, 17.117321], [3.261794, -0.125582, 15.078952], [1.858566, -0.349718, 17.091851], [6.800966, 5.357274, 15.104486], [4.126539, -1.165478, 17.068379], [2.90772, 2.2982, 15.116598], [7.609048, 4.162406, 17.068379], [5.218825, 1.375039, 15.116598], [3.830398, 1.211237, 17.117321], [2.564355, 4.742569, 11.098894], [6.095178, 0.264987, 13.102449], [4.855951, 3.824851, 11.100347], [3.448776, 3.620003, 13.100996], [7.151322, 2.913273, 11.098894], [5.736941, 2.708625, 13.100996], [3.273622, -0.144509, 11.098894], [1.858566, -0.349718, 13.086218], [6.800966, 5.357274, 11.115126], [5.38591, 5.152064, 13.102449], [2.922591, 2.298931, 11.100347], [1.508211, 2.094282, 13.102449], [5.210756, 1.387552, 11.100347], [3.803581, 1.182705, 13.100996], [2.463421, 4.773394, 7.132964], [7.308473, 6.684573, 9.122391], [4.829134, 3.796319, 7.084023], [3.440708, 3.632517, 9.084745], [1.050484, 0.84515, 7.132964], [5.751812, 2.709356, 9.084745], [4.532993, 6.173033, 7.132964], [1.858566, -0.349718, 9.096857], [6.800966, 5.357274, 7.109492], [5.397738, 5.133138, 9.122391], [2.960709, 2.289972, 7.084023], [1.518688, 2.113989, 9.122391], [5.199456, 1.425042, 7.084023], [3.796779, 1.169461, 9.084745]]}, "relaxed_by_dft_angstrom": {"symbols": ["Co", "Co", "Co", "Co", "Co", "Co", "Co", "Co", "Co", "Co", "Co", "Co", "Co", "Co", "Co", "Co", "Co", "Co", "Co", "Co", "Co", "Co", "Co", "Co", "Co", "Co", "Co", "Co", "Co", "Co", "Co", "Co", "Co", "Co", "Co", "Co", "Co", "Co", "Co", "Co", "Co", "Co", "Co", "Co", "Co", "Co", "Co", "Co", "Co", "Co", "Co", "Co", "Co", "Co", "Co", "Co", "Co", "Co", "Co", "Co", "Co", "Co", "Co", "Co", "Co", "Co", "Co", "Co", "Co", "Co", "Co", "Co", "Co", "Co", "Co", "Co", "Co", "Co", "Co", "Co", "Co", "Co", "Co", "Co"], "cell": [[6.178, 2.140122, 0.0], [1.2356, 6.420366, 0.0], [1.2356, -3.56687, 24.167073]], "positions": [[3.113488, 3.237392, 21.178122], [8.104955, 4.732617, 19.207993], [3.109112, -1.064983, 21.14821], [1.845696, -1.74068, 19.164713], [4.302576, 1.083643, 21.178122], [3.06961, 0.334617, 19.164713], [5.573234, 3.190298, 21.178122], [4.329766, 2.503778, 19.206269], [5.565366, -1.063092, 21.175832], [5.608003, 4.540315, 19.207993], [6.791856, 1.065032, 21.14821], [5.454341, 0.378523, 19.207993], [8.030731, 3.231041, 21.14821], [6.838393, 2.497031, 19.164713], [0.619379, 0.366729, 1.002921], [8.040153, 4.640826, 23.198422], [1.853692, 2.502887, 0.995248], [1.855358, -1.77269, 23.206095], [3.093298, 4.639257, 1.002921], [3.0925, 0.358989, 23.206095], [4.334221, 6.785591, 1.002921], [4.329766, 2.503778, 23.218346], [4.329766, 2.503778, 0.982997], [4.325311, -1.778036, 23.198422], [5.567032, 4.648567, 0.995248], [5.566234, 0.368299, 23.198422], [6.804175, 6.780246, 0.995248], [6.805841, 2.504668, 23.206095], [0.554578, 0.274939, 4.99335], [5.546044, 1.770163, 3.023222], [1.821139, 2.510525, 5.03663], [0.628802, 1.776515, 3.053133], [3.205192, 4.629032, 4.99335], [1.867677, 3.942524, 3.053133], [3.051529, 0.467241, 4.99335], [3.094166, 6.070648, 3.025511], [4.329766, 2.503778, 4.995074], [3.086298, 1.817257, 3.023222], [5.589923, 4.672939, 5.03663], [4.356956, 3.923913, 3.023222], [6.813837, 6.748235, 5.03663], [5.55042, 6.072539, 3.053133], [1.356725, -1.678507, 15.106758], [6.203522, 0.234343, 17.076887], [4.869883, 3.839346, 15.13667], [3.459219, 3.588715, 17.120167], [7.136722, 2.889405, 15.106758], [5.704623, 2.715225, 17.120167], [3.260251, -0.119931, 15.106758], [1.858566, -0.349718, 17.078611], [6.800966, 5.357274, 15.109048], [4.122676, -1.15915, 17.076887], [2.903072, 2.303748, 15.13667], [7.6055, 4.155896, 17.076887], [5.216344, 1.368239, 15.13667], [3.825457, 1.207394, 17.120167], [2.563706, 4.741177, 11.114885], [6.095826, 0.266379, 13.086458], [4.854928, 3.8263, 11.122559], [3.44701, 3.619842, 13.078785], [7.15044, 2.914531, 11.114885], [5.737685, 2.710235, 13.078785], [3.275152, -0.144374, 11.114885], [1.858566, -0.349718, 13.066533], [6.800966, 5.357274, 11.13481], [5.384381, 5.15193, 13.086458], [2.921848, 2.29732, 11.122559], [1.509092, 2.093025, 13.086458], [5.212523, 1.387713, 11.122559], [3.804604, 1.181256, 13.078785], [2.45601, 4.773212, 7.124457], [7.302807, 6.686062, 9.094585], [4.834076, 3.800162, 7.081176], [3.443188, 3.639317, 9.064674], [1.054032, 0.851659, 7.124457], [5.756461, 2.703808, 9.064674], [4.536856, 6.166706, 7.124457], [1.858566, -0.349718, 9.092295], [6.800966, 5.357274, 7.122733], [5.399281, 5.127486, 9.094585], [2.95491, 2.292331, 7.081176], [1.52281, 2.118151, 9.094585], [5.200313, 1.418841, 7.081176], [3.78965, 1.168209, 9.064674]]}}, {"cell": "Σ7(0001) twist boundary with one Ni", "site": "in place of one Co, 0.0 Å from site 3, 12 neighbours at 2.41–2.50 Å and the next at 3.48, +0.8 µB", "energy_from_the_grain_eV": 0.118, "dft_version": "0.2.0", "k_mesh": [5, 5, 2], "energy_eV": -431759.94203176326, "stress_GPa": [[-1.2725, -0.0059, 0.0106], [-0.0059, -1.2574, -0.0315], [0.0106, -0.0315, -3.0074]], "total_site_moment_bohr_magnetons": 159.05, "start_made_by": "relaxation in the learned potential PET-OMat", "start_angstrom": {"symbols": ["Co", "Co", "Co", "Co", "Co", "Co", "Co", "Co", "Co", "Co", "Co", "Co", "Co", "Co", "Co", "Co", "Co", "Co", "Co", "Co", "Co", "Co", "Co", "Co", "Co", "Co", "Co", "Co", "Co", "Co", "Co", "Co", "Co", "Co", "Co", "Co", "Ni", "Co", "Co", "Co", "Co", "Co", "Co", "Co", "Co", "Co", "Co", "Co", "Co", "Co", "Co", "Co", "Co", "Co", "Co", "Co", "Co", "Co", "Co", "Co", "Co", "Co", "Co", "Co", "Co", "Co", "Co", "Co", "Co", "Co", "Co", "Co", "Co", "Co", "Co", "Co", "Co", "Co", "Co", "Co", "Co", "Co", "Co", "Co"], "cell": [[6.178, 2.140122, 0.0], [1.2356, 6.420366, 0.0], [1.2356, -3.56687, 24.167073]], "positions": [[3.115845, 3.238314, 21.184051], [8.107417, 4.732971, 19.21376], [3.111311, -1.064148, 21.154299], [1.847806, -1.73987, 19.170677], [4.304717, 1.084409, 21.184051], [3.071971, 0.335225, 19.170677], [5.575618, 3.190955, 21.184051], [4.33206, 2.50456, 19.212212], [5.56766, -1.06231, 21.18126], [5.609842, 4.541165, 19.21376], [6.794243, 1.065868, 21.154299], [5.456921, 0.379665, 19.21376], [8.033026, 3.231714, 21.154299], [6.840803, 2.497957, 19.170677], [0.619881, 0.367448, 1.009556], [8.042894, 4.641031, 23.203713], [1.855509, 2.502519, 1.003154], [1.857501, -1.771732, 23.212195], [3.096541, 4.638519, 1.009556], [3.094716, 0.359552, 23.212195], [4.337356, 6.787955, 1.009556], [4.33206, 2.50456, 23.22492], [4.33206, 2.50456, 0.982101], [4.326881, -1.777354, 23.203713], [5.568568, 4.650337, 1.003154], [5.568803, 0.369756, 23.203713], [6.807703, 6.78119, 1.003154], [6.808362, 2.505492, 23.212195], [0.568497, 0.266973, 4.988578], [5.545582, 1.770603, 3.025484], [1.824931, 2.512506, 5.047364], [0.632317, 1.779337, 3.060828], [3.20925, 4.644255, 4.988578], [1.867593, 3.943343, 3.060828], [3.040434, 0.462329, 4.988578], [3.09646, 6.07143, 3.021359], [4.33206, 2.50456, 5.014424], [3.089674, 1.820596, 3.025484], [5.592506, 4.671823, 5.047364], [4.360924, 3.922479, 3.025484], [6.814343, 6.749715, 5.047364], [5.553871, 6.071243, 3.060828], [1.359157, -1.677803, 15.112501], [6.205811, 0.235128, 17.08255], [4.872166, 3.84008, 15.142572], [3.461407, 3.589332, 17.126371], [7.138879, 2.890106, 15.112501], [5.706827, 2.716181, 17.126371], [3.262543, -0.118991, 15.112501], [1.86086, -0.348936, 17.08457], [6.80326, 5.358056, 15.114896], [4.12497, -1.158374, 17.08255], [2.905413, 2.304545, 15.142572], [7.607799, 4.156681, 17.08255], [5.218601, 1.369054, 15.142572], [3.827946, 1.208166, 17.126371], [2.566299, 4.742908, 11.121027], [6.098261, 0.267144, 13.092318], [4.857713, 3.827514, 11.128039], [3.449373, 3.620646, 13.084472], [7.153406, 2.914578, 11.121027], [5.739964, 2.710946, 13.084472], [3.276473, -0.143807, 11.121027], [1.86086, -0.348936, 13.072954], [6.80326, 5.358056, 11.140739], [5.386618, 5.152844, 13.092318], [2.923522, 2.298311, 11.128039], [1.5113, 2.093692, 13.092318], [5.214945, 1.387853, 11.128039], [3.806844, 1.182087, 13.084472], [2.461036, 4.770919, 7.123953], [7.307528, 6.686173, 9.0998], [4.83353, 3.801685, 7.094936], [3.444231, 3.640506, 9.072227], [1.052296, 0.851612, 7.123953], [5.759734, 2.705469, 9.072227], [4.540446, 6.171392, 7.123953], [1.86086, -0.348936, 9.092934], [6.80326, 5.358056, 7.132634], [5.400941, 5.130705, 9.0998], [2.957981, 2.290283, 7.094936], [1.523309, 2.117166, 9.0998], [5.204668, 1.421711, 7.094936], [3.792216, 1.167703, 9.072227]]}, "relaxed_by_dft_angstrom": {"symbols": ["Co", "Co", "Co", "Co", "Co", "Co", "Co", "Co", "Co", "Co", "Co", "Co", "Co", "Co", "Co", "Co", "Co", "Co", "Co", "Co", "Co", "Co", "Co", "Co", "Co", "Co", "Co", "Co", "Co", "Co", "Co", "Co", "Co", "Co", "Co", "Co", "Ni", "Co", "Co", "Co", "Co", "Co", "Co", "Co", "Co", "Co", "Co", "Co", "Co", "Co", "Co", "Co", "Co", "Co", "Co", "Co", "Co", "Co", "Co", "Co", "Co", "Co", "Co", "Co", "Co", "Co", "Co", "Co", "Co", "Co", "Co", "Co", "Co", "Co", "Co", "Co", "Co", "Co", "Co", "Co", "Co", "Co", "Co", "Co"], "cell": [[6.178, 2.140122, 0.0], [1.2356, 6.420366, 0.0], [1.2356, -3.56687, 24.167073]], "positions": [[3.115901, 3.23843, 21.189119], [8.106936, 4.733924, 19.214944], [3.110887, -1.063749, 21.15809], [1.8479, -1.739674, 19.170706], [4.304588, 1.0844, 21.189119], [3.071754, 0.335209, 19.170706], [5.57569, 3.190848, 21.189119], [4.33206, 2.50456, 19.211995], [5.56766, -1.06231, 21.189897], [5.610908, 4.541105, 19.214944], [6.7948, 1.066037, 21.15809], [5.456335, 0.378772, 19.214944], [8.032892, 3.231147, 21.15809], [6.840926, 2.497778, 19.170706], [0.617867, 0.36697, 1.020878], [8.043615, 4.640626, 23.201756], [1.858122, 2.504402, 1.013076], [1.858897, -1.771266, 23.213197], [3.097963, 4.637013, 1.020878], [3.093615, 0.360529, 23.213197], [4.33795, 6.78994, 1.020878], [4.33206, 2.50456, 23.227455], [4.33206, 2.50456, 0.976359], [4.32617, -1.777775, 23.201756], [5.568893, 4.647132, 1.013076], [5.568794, 0.370584, 23.201756], [6.804765, 6.782511, 1.013076], [6.808067, 2.504051, 23.213197], [0.562768, 0.268213, 4.986824], [5.541453, 1.774266, 3.031375], [1.83267, 2.520865, 5.043266], [0.638212, 1.783666, 3.049435], [3.211039, 4.638675, 4.986824], [1.860896, 3.946285, 3.049435], [3.044373, 0.466669, 4.986824], [3.09646, 6.07143, 3.02343], [4.33206, 2.50456, 5.036792], [3.09491, 1.822342, 3.031375], [5.595876, 4.660942, 5.043266], [4.359816, 3.917071, 3.031375], [6.803234, 6.752238, 5.043266], [5.554671, 6.063972, 3.049435], [1.35856, -1.677991, 15.110053], [6.205568, 0.235147, 17.083337], [4.871491, 3.839972, 15.139492], [3.461289, 3.589185, 17.126657], [7.139015, 2.890717, 15.110053], [5.706758, 2.716356, 17.126657], [3.263005, -0.119413, 15.110053], [1.86086, -0.348936, 17.085244], [6.80326, 5.358056, 15.113754], [4.125074, -1.158594, 17.083337], [2.905843, 2.304014, 15.139492], [7.607937, 4.156882, 17.083337], [5.218846, 1.369692, 15.139492], [3.828132, 1.208137, 17.126657], [2.567398, 4.743372, 11.117092], [6.098557, 0.267297, 13.091661], [4.85796, 3.826686, 11.12269], [3.449515, 3.620856, 13.08445], [7.153259, 2.913395, 11.117092], [5.740074, 2.710718, 13.08445], [3.275522, -0.143088, 11.117092], [1.86086, -0.348936, 13.075611], [6.80326, 5.358056, 11.134976], [5.386338, 5.153022, 13.091661], [2.924115, 2.298939, 11.12269], [1.511285, 2.093359, 13.091661], [5.214105, 1.388053, 11.12269], [3.806591, 1.182104, 13.08445], [2.455456, 4.767783, 7.115405], [7.309858, 6.684835, 9.104144], [4.828048, 3.801187, 7.091681], [3.442726, 3.640577, 9.070431], [1.052371, 0.858012, 7.115405], [5.760547, 2.706737, 9.070431], [4.545953, 6.168127, 7.115405], [1.86086, -0.348936, 9.080214], [6.80326, 5.358056, 7.133271], [5.400936, 5.133393, 9.104144], [2.961153, 2.285784, 7.091681], [1.520985, 2.115817, 9.104144], [5.206978, 1.426707, 7.091681], [3.792907, 1.166365, 9.070431]]}}, {"cell": "Σ7(0001) twist boundary with one Ni", "site": "in place of one Co, 0.0 Å from site 2, with like sites only 2.35 Å apart, 12 neighbours at 2.36–2.71 Å and the next at 3.22, +0.8 µB", "energy_from_the_grain_eV": 0.131, "dft_version": "0.2.0", "k_mesh": [5, 5, 2], "energy_eV": -431759.9290737093, "stress_GPa": [[-1.3275, 0.0226, -0.0609], [0.0226, -1.2151, 0.1875], [-0.0609, 0.1875, -3.1045]], "total_site_moment_bohr_magnetons": 159.06, "start_made_by": "relaxation in the learned potential PET-OMat", "start_angstrom": {"symbols": ["Co", "Co", "Co", "Co", "Co", "Co", "Co", "Co", "Co", "Co", "Co", "Co", "Co", "Co", "Co", "Co", "Co", "Co", "Co", "Co", "Co", "Co", "Co", "Co", "Co", "Co", "Co", "Co", "Co", "Co", "Co", "Co", "Co", "Co", "Co", "Co", "Co", "Co", "Ni", "Co", "Co", "Co", "Co", "Co", "Co", "Co", "Co", "Co", "Co", "Co", "Co", "Co", "Co", "Co", "Co", "Co", "Co", "Co", "Co", "Co", "Co", "Co", "Co", "Co", "Co", "Co", "Co", "Co", "Co", "Co", "Co", "Co", "Co", "Co", "Co", "Co", "Co", "Co", "Co", "Co", "Co", "Co", "Co", "Co"], "cell": [[6.178, 2.140122, 0.0], [1.2356, 6.420366, 0.0], [1.2356, -3.56687, 24.167073]], "positions": [[3.103884, 3.2512, 21.183142], [8.09262, 4.747993, 19.213235], [3.098843, -1.049726, 21.154271], [1.838563, -1.732717, 19.169913], [4.29321, 1.097544, 21.183866], [3.060642, 0.347479, 19.169323], [5.563694, 3.204516, 21.184638], [4.322171, 2.512577, 19.212238], [5.554774, -1.047924, 21.181418], [5.596396, 4.550823, 19.216637], [6.782794, 1.079374, 21.153675], [5.447524, 0.392718, 19.210783], [8.022049, 3.246946, 21.155114], [6.83453, 2.509232, 19.173669], [0.607005, 0.386893, 1.011308], [8.028337, 4.658081, 23.204425], [1.840803, 2.520313, 1.003231], [1.844277, -1.756711, 23.211685], [3.080545, 4.658871, 1.009168], [3.080643, 0.375495, 23.212363], [4.321234, 6.804677, 1.009572], [4.317314, 2.520241, 23.223974], [4.316312, 2.52304, 0.990345], [4.313626, -1.76134, 23.204637], [5.554124, 4.667658, 0.994078], [5.554036, 0.384718, 23.203804], [6.79065, 6.799936, 1.001515], [6.794095, 2.521838, 23.211598], [0.533165, 0.307237, 5.001829], [5.532792, 1.788871, 3.028288], [1.818416, 2.526454, 5.050061], [0.614752, 1.802016, 3.059352], [3.176406, 4.646128, 4.985451], [1.853841, 3.962364, 3.053924], [3.037033, 0.484799, 5.004968], [3.076671, 6.094577, 3.033393], [4.316616, 2.525472, 5.002158], [3.072773, 1.836108, 3.03212], [5.566237, 4.696842, 5.03624], [4.341305, 3.943668, 3.02284], [6.806653, 6.76676, 5.034219], [5.536463, 6.096517, 3.050946], [1.369585, -1.690841, 15.113065], [6.213768, 0.218898, 17.085365], [4.882906, 3.826417, 15.142514], [3.468751, 3.582105, 17.128489], [7.149368, 2.877006, 15.11244], [5.71264, 2.703355, 17.12637], [3.272835, -0.13219, 15.11212], [1.867664, -0.359715, 17.084451], [6.815211, 5.343544, 15.114842], [4.135052, -1.169543, 17.078998], [2.917429, 2.291944, 15.143418], [7.620843, 4.14096, 17.083804], [5.230739, 1.354715, 15.142603], [3.838841, 1.196862, 17.124577], [2.580896, 4.724982, 11.120793], [6.11055, 0.25213, 13.09215], [4.872384, 3.810241, 11.128905], [3.461483, 3.605913, 13.08473], [7.168596, 2.898571, 11.121092], [5.752414, 2.695981, 13.084457], [3.29273, -0.160031, 11.122383], [1.873207, -0.364132, 13.072464], [6.819205, 5.341287, 11.140712], [5.399587, 5.1377, 13.092812], [2.939509, 2.280752, 11.127515], [1.524431, 2.078615, 13.092635], [5.229786, 1.371269, 11.128251], [3.819657, 1.167551, 13.084901], [2.4804, 4.745477, 7.134267], [7.321457, 6.667713, 9.097794], [4.865354, 3.778729, 7.09969], [3.464155, 3.618739, 9.069364], [1.087543, 0.822804, 7.134371], [5.777302, 2.685213, 9.072061], [4.561811, 6.143005, 7.122834], [1.880043, -0.370023, 9.099774], [6.816814, 5.33568, 7.124164], [5.418061, 5.110692, 9.10488], [2.974012, 2.273981, 7.08807], [1.539898, 2.101438, 9.097998], [5.220696, 1.405422, 7.088621], [3.807595, 1.14823, 9.06814]]}, "relaxed_by_dft_angstrom": {"symbols": ["Co", "Co", "Co", "Co", "Co", "Co", "Co", "Co", "Co", "Co", "Co", "Co", "Co", "Co", "Co", "Co", "Co", "Co", "Co", "Co", "Co", "Co", "Co", "Co", "Co", "Co", "Co", "Co", "Co", "Co", "Co", "Co", "Co", "Co", "Co", "Co", "Co", "Co", "Ni", "Co", "Co", "Co", "Co", "Co", "Co", "Co", "Co", "Co", "Co", "Co", "Co", "Co", "Co", "Co", "Co", "Co", "Co", "Co", "Co", "Co", "Co", "Co", "Co", "Co", "Co", "Co", "Co", "Co", "Co", "Co", "Co", "Co", "Co", "Co", "Co", "Co", "Co", "Co", "Co", "Co", "Co", "Co", "Co", "Co"], "cell": [[6.178, 2.140122, 0.0], [1.2356, 6.420366, 0.0], [1.2356, -3.56687, 24.167073]], "positions": [[3.103098, 3.249295, 21.186908], [8.09144, 4.7486, 19.21505], [3.097999, -1.049991, 21.156899], [1.837268, -1.731573, 19.171442], [4.293532, 1.096199, 21.186244], [3.061881, 0.347179, 19.166151], [5.561581, 3.204657, 21.189847], [4.321072, 2.512291, 19.212066], [5.554577, -1.049746, 21.184847], [5.596741, 4.549901, 19.215847], [6.783169, 1.079055, 21.163304], [5.44756, 0.39203, 19.211771], [8.022729, 3.245506, 21.158809], [6.834228, 2.508034, 19.176527], [0.604589, 0.389531, 1.020609], [8.027622, 4.658858, 23.206495], [1.837726, 2.522661, 1.012341], [1.844996, -1.755899, 23.206457], [3.082119, 4.661754, 1.017662], [3.08087, 0.375717, 23.211771], [4.321668, 6.80341, 1.017067], [4.315959, 2.521866, 23.223231], [4.315526, 2.525123, 1.001384], [4.312941, -1.76066, 23.206871], [5.555144, 4.667858, 0.985339], [5.552255, 0.385723, 23.201081], [6.791037, 6.798466, 1.007609], [6.793137, 2.523234, 23.206756], [0.523767, 0.328868, 5.005734], [5.536155, 1.787884, 3.014688], [1.812495, 2.529116, 5.052915], [0.609221, 1.813509, 3.067277], [3.187374, 4.656219, 4.991022], [1.862581, 3.97085, 3.046251], [3.054943, 0.490815, 5.00397], [3.071983, 6.104028, 3.038389], [4.321682, 2.539358, 4.993378], [3.070142, 1.840207, 3.024884], [5.574513, 4.716197, 5.046509], [4.34386, 3.951124, 3.017977], [6.806116, 6.764156, 5.024012], [5.535547, 6.098161, 3.047886], [1.36941, -1.689611, 15.11259], [6.213876, 0.222091, 17.085608], [4.882224, 3.828257, 15.140659], [3.470414, 3.584449, 17.131207], [7.14899, 2.879816, 15.111171], [5.714312, 2.707463, 17.128911], [3.272347, -0.131342, 15.108732], [1.86754, -0.358341, 17.086062], [6.815232, 5.345509, 15.114725], [4.136825, -1.165566, 17.07978], [2.918293, 2.2935, 15.142199], [7.622599, 4.143715, 17.084986], [5.231325, 1.357208, 15.140225], [3.839347, 1.200031, 17.122188], [2.580051, 4.722643, 11.118962], [6.110715, 0.25184, 13.093086], [4.872193, 3.809023, 11.124384], [3.462789, 3.605751, 13.086533], [7.167552, 2.897306, 11.118025], [5.753469, 2.695488, 13.086014], [3.292291, -0.161347, 11.122062], [1.873088, -0.364937, 13.075231], [6.818254, 5.339549, 11.137799], [5.400026, 5.137353, 13.092876], [2.93951, 2.280286, 11.124167], [1.525396, 2.078152, 13.093299], [5.228334, 1.370613, 11.124158], [3.819775, 1.168038, 13.086908], [2.47233, 4.731795, 7.130819], [7.320305, 6.663701, 9.102729], [4.866513, 3.763674, 7.085828], [3.466124, 3.612541, 9.067086], [1.091067, 0.803817, 7.140746], [5.775126, 2.679282, 9.06873], [4.553712, 6.129541, 7.120673], [1.879172, -0.379108, 9.099446], [6.812999, 5.319402, 7.12157], [5.417119, 5.105629, 9.102815], [2.973849, 2.2632, 7.084615], [1.539846, 2.097855, 9.098436], [5.217667, 1.393819, 7.080585], [3.80818, 1.141349, 9.066396]]}}, {"cell": "Σ7(0001) twist boundary with one Ni", "site": "in place of one Co, 0.0 Å from site 1, with like sites only 2.26 Å apart, 10 neighbours at 2.26–2.56 Å and the next at 2.79, +0.8 µB", "energy_from_the_grain_eV": 0.159, "dft_version": "0.2.0", "k_mesh": [5, 5, 2], "energy_eV": -431759.90159685106, "stress_GPa": [[-1.2592, 0.012, 0.0018], [0.012, -1.2429, 0.0822], [0.0018, 0.0822, -3.0857]], "total_site_moment_bohr_magnetons": 159.04, "start_made_by": "relaxation in the learned potential PET-OMat", "start_angstrom": {"symbols": ["Co", "Co", "Co", "Co", "Co", "Co", "Co", "Co", "Co", "Co", "Co", "Co", "Co", "Co", "Co", "Co", "Co", "Co", "Co", "Co", "Co", "Co", "Co", "Co", "Co", "Co", "Co", "Co", "Ni", "Co", "Co", "Co", "Co", "Co", "Co", "Co", "Co", "Co", "Co", "Co", "Co", "Co", "Co", "Co", "Co", "Co", "Co", "Co", "Co", "Co", "Co", "Co", "Co", "Co", "Co", "Co", "Co", "Co", "Co", "Co", "Co", "Co", "Co", "Co", "Co", "Co", "Co", "Co", "Co", "Co", "Co", "Co", "Co", "Co", "Co", "Co", "Co", "Co", "Co", "Co", "Co", "Co", "Co", "Co"], "cell": [[6.178, 2.140122, 0.0], [1.2356, 6.420366, 0.0], [1.2356, -3.56687, 24.167073]], "positions": [[3.128686, 3.25542, 21.182856], [8.11711, 4.746691, 19.209548], [3.126021, -1.047964, 21.154895], [1.862425, -1.730141, 19.167716], [4.318093, 1.101415, 21.184393], [3.079353, 0.344678, 19.172963], [5.588801, 3.208506, 21.18381], [4.340306, 2.51667, 19.212383], [5.582422, -1.043434, 21.181091], [5.627507, 4.555903, 19.215594], [6.80987, 1.083818, 21.153119], [5.469969, 0.400115, 19.215357], [8.047079, 3.24987, 21.154246], [6.85104, 2.513541, 19.172047], [0.639544, 0.389826, 1.00108], [8.057357, 4.661014, 23.203634], [1.873877, 2.52706, 1.001249], [1.873306, -1.751625, 23.21149], [3.115779, 4.663678, 1.008631], [3.110342, 0.379764, 23.211796], [4.35494, 6.808858, 1.009325], [4.348203, 2.524457, 23.22323], [4.350846, 2.527345, 0.98944], [4.343844, -1.757087, 23.203872], [5.587521, 4.671769, 1.001376], [5.58452, 0.389012, 23.203176], [6.824758, 6.804531, 1.002633], [6.82392, 2.525383, 23.211937], [0.594046, 0.320242, 4.985085], [5.566228, 1.793425, 3.026362], [1.846681, 2.543506, 5.035948], [0.65056, 1.803902, 3.052156], [3.236516, 4.669409, 5.00404], [1.893789, 3.967159, 3.055528], [3.092901, 0.492808, 4.99657], [3.116272, 6.096912, 3.025975], [4.347821, 2.525931, 5.002622], [3.110008, 1.843488, 3.026307], [5.609914, 4.695648, 5.04519], [4.37557, 3.948183, 3.031557], [6.842029, 6.769397, 5.034201], [5.573814, 6.095183, 3.05732], [1.344826, -1.694037, 15.112969], [6.192874, 0.212594, 17.080957], [4.857632, 3.820488, 15.143937], [3.446668, 3.574643, 17.125742], [7.124736, 2.87356, 15.113443], [5.697996, 2.697604, 17.129632], [3.248284, -0.135485, 15.112426], [1.849055, -0.361562, 17.084516], [6.787612, 5.339341, 15.115437], [4.105339, -1.177653, 17.080429], [2.889994, 2.287228, 15.143217], [7.594245, 4.141313, 17.087859], [5.205515, 1.351189, 15.142783], [3.819097, 1.196581, 17.124577], [2.546872, 4.718793, 11.122316], [6.080942, 0.247164, 13.09326], [4.838627, 3.807282, 11.129718], [3.432267, 3.601184, 13.085822], [7.1345, 2.893877, 11.122073], [5.723001, 2.691819, 13.085186], [3.259333, -0.165166, 11.122304], [1.843604, -0.368211, 13.072761], [6.784021, 5.336547, 11.141129], [5.369407, 5.133231, 13.093839], [2.906955, 2.276063, 11.129026], [1.4944, 2.074591, 13.092597], [5.196731, 1.366108, 11.130454], [3.789975, 1.163097, 13.085453], [2.44103, 4.734798, 7.128304], [7.28453, 6.664512, 9.09983], [4.820728, 3.784141, 7.084911], [3.426532, 3.614128, 9.070013], [1.024335, 0.819541, 7.165524], [5.733151, 2.680748, 9.076023], [4.503059, 6.140466, 7.122243], [1.839587, -0.376434, 9.101915], [6.786026, 5.33377, 7.124376], [5.381209, 5.107561, 9.097292], [2.937363, 2.259169, 7.089352], [1.505177, 2.096741, 9.100292], [5.180112, 1.395957, 7.08223], [3.772079, 1.141463, 9.07036]]}, "relaxed_by_dft_angstrom": {"symbols": ["Co", "Co", "Co", "Co", "Co", "Co", "Co", "Co", "Co", "Co", "Co", "Co", "Co", "Co", "Co", "Co", "Co", "Co", "Co", "Co", "Co", "Co", "Co", "Co", "Co", "Co", "Co", "Co", "Ni", "Co", "Co", "Co", "Co", "Co", "Co", "Co", "Co", "Co", "Co", "Co", "Co", "Co", "Co", "Co", "Co", "Co", "Co", "Co", "Co", "Co", "Co", "Co", "Co", "Co", "Co", "Co", "Co", "Co", "Co", "Co", "Co", "Co", "Co", "Co", "Co", "Co", "Co", "Co", "Co", "Co", "Co", "Co", "Co", "Co", "Co", "Co", "Co", "Co", "Co", "Co", "Co", "Co", "Co", "Co"], "cell": [[6.178, 2.140122, 0.0], [1.2356, 6.420366, 0.0], [1.2356, -3.56687, 24.167073]], "positions": [[3.127709, 3.254725, 21.190883], [8.118817, 4.746808, 19.21106], [3.126333, -1.049764, 21.15959], [1.862897, -1.729539, 19.165456], [4.318145, 1.09981, 21.189607], [3.08171, 0.344402, 19.173816], [5.587999, 3.208556, 21.189557], [4.340858, 2.518838, 19.212944], [5.582539, -1.04317, 21.184655], [5.631132, 4.556727, 19.217253], [6.810191, 1.083967, 21.156857], [5.471148, 0.401793, 19.21512], [8.047531, 3.248182, 21.158502], [6.853403, 2.512769, 19.175071], [0.636781, 0.390104, 0.99495], [8.057588, 4.660372, 23.201978], [1.871123, 2.52293, 1.010275], [1.873651, -1.75039, 23.207354], [3.109443, 4.665597, 1.01743], [3.110427, 0.378975, 23.212741], [4.3493, 6.807441, 1.021892], [4.348073, 2.524331, 23.218706], [4.349098, 2.528388, 0.996722], [4.344242, -1.757887, 23.206012], [5.587856, 4.66899, 1.012707], [5.584188, 0.390087, 23.205653], [6.821468, 6.804962, 1.014192], [6.823668, 2.524954, 23.215877], [0.578877, 0.31421, 5.009712], [5.568549, 1.796167, 3.02354], [1.835708, 2.539247, 5.043219], [0.643919, 1.798284, 3.061963], [3.233729, 4.682744, 4.994389], [1.889982, 3.956113, 3.042559], [3.075935, 0.499354, 4.998871], [3.100773, 6.102276, 3.039035], [4.342429, 2.533012, 4.998597], [3.110401, 1.84197, 3.01793], [5.608364, 4.691489, 5.040901], [4.365297, 3.952927, 3.018862], [6.842119, 6.770432, 5.017457], [5.567622, 6.093699, 3.054421], [1.343837, -1.692581, 15.109917], [6.191953, 0.212168, 17.080029], [4.856396, 3.820348, 15.142471], [3.447573, 3.574793, 17.124105], [7.123244, 2.875062, 15.113445], [5.698139, 2.699082, 17.134349], [3.248192, -0.135666, 15.109368], [1.846879, -0.360236, 17.086169], [6.786533, 5.340037, 15.114867], [4.103698, -1.176146, 17.082815], [2.889404, 2.287134, 15.140983], [7.594763, 4.143565, 17.088333], [5.205149, 1.352604, 15.139746], [3.818616, 1.196922, 17.124567], [2.547695, 4.718931, 11.11957], [6.080525, 0.247058, 13.093975], [4.840625, 3.806619, 11.124899], [3.43293, 3.60102, 13.087031], [7.135074, 2.893464, 11.116682], [5.7224, 2.690441, 13.085649], [3.25995, -0.164321, 11.118981], [1.842802, -0.368607, 13.073657], [6.784738, 5.337103, 11.137583], [5.368886, 5.13274, 13.093929], [2.907974, 2.276756, 11.126219], [1.494056, 2.074356, 13.091987], [5.197399, 1.366344, 11.124125], [3.788852, 1.162085, 13.086667], [2.448399, 4.727529, 7.121834], [7.288687, 6.668048, 9.097491], [4.830253, 3.781848, 7.080805], [3.431771, 3.612845, 9.065985], [1.05027, 0.821328, 7.158118], [5.738003, 2.679049, 9.073199], [4.516664, 6.140037, 7.119059], [1.845565, -0.377123, 9.097637], [6.788325, 5.33256, 7.122865], [5.386607, 5.105544, 9.097576], [2.945855, 2.262831, 7.093242], [1.508041, 2.097541, 9.106555], [5.187692, 1.394814, 7.065424], [3.777578, 1.1402, 9.068051]]}}], "run_times": ["r²SCAN lattice constants in the DFT code (2 atoms): 114 s on 16 vCPUs (AMD EPYC).", "r²SCAN equation of state in the DFT code (2 atoms): 35 s on 16 vCPUs (AMD EPYC).", "vibrations with the learned potential PET-OMat (96 atoms): 72 s on 16 vCPUs (AMD EPYC).", "search for sites, and vibrations, with the learned potential PET-OMat, 4 runs (80 to 96 atoms): 57 to 225 s each on 16 vCPUs (AMD EPYC, Intel Xeon).", "r²SCAN relaxation, 13 runs (80 to 96 atoms): 153 to 4,068 s each on 60 vCPUs (AMD EPYC, Intel Xeon).", "search for the boundary's structure with the learned potential PET-OMat, 3 runs (80 to 96 atoms): 78 to 117 s each on 16 vCPUs (Intel Xeon).", "r²SCAN relaxation (84 atoms): 2,105 s on 16 vCPUs (Intel Xeon)."]}